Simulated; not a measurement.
{"material": "Br in Mo at 850 K", "family": "solutes at the grain boundaries of liners, plugs and other chip metals", "design": {"metal": "Mo", "solute": "Br", "kelvin": 850}, "subject": "A solute's segregation to high-angle grain boundaries of a metal", "method": "The DFT code: r²SCAN with PAW at 420 eV and Gaussian smearing of 0.2 eV, extrapolated to none, with spin where the host is Co, and a starting spin on solutes that may keep one. One solute lies in a crystal of 96 to 128 atoms, or at one of three high-angle boundaries in a periodic bicrystal of 80 to 112. The learned potential PET-OMat (or PET-MAD, for Ti, and for O and F in Co, Mo and W) picks up to four sites at each, and DFT relaxes them. The boundaries' widths, the harmonic vibrations and the thermal expansion come from such a potential. White and Coghlan's isotherm combines the sites. Each energy is corrected, from DFT's stress, for the strain that the cell would release if the grain could swell or the boundary widen. The boundary's stiffness is the potential's.", "check_against_measurements": {"summary": "No usable free energy of one solute was found measured in any of these metals, so the checks are on others. On fourteen pairs in Cu, Ni, Al, Pt and Nb, the change between two solutes was 0.28 eV off, against 0.46 for predicting no change, and on ten in Fe it was 0.55 against 0.35, mostly since P and S were 1.1 and 0.7 eV too strong, with nearly every large change in the right direction. The measured values were about 0.6 of ours, so the error grows with the strength. Four pairs in hcp metals were checked, which is too few for a verdict. Ca and Y in Mg (−0.37 and −0.25 eV) were near the −0.32 and −0.27 that we derived from single boundaries' profiles (Mouhib 2024, whose own value from the peak is about −0.16, and Robson 2016). Co and Cr in Zr were too strong by 1.2 and 0.5 eV, against tracer diffusion's −0.07 and 0 (Corvalán Moya 2007), and the cause is unchecked. In an as-grown Ru film, which needn't be at equilibrium, one impurity that segregates in our calculation wasn't enriched at the boundaries (Wang and co-workers). Nothing checks the deepest site or the added volume, and the clean boundaries' energies, which the reports print, failed a check against hot metals, by threefold in W and Mo.", "properties": {"free energy of segregation to the boundaries": {"bar": "unchecked", "least_change_taken_as_resolved": "0.7 eV"}}, "failed": {"a clean boundary's energy": "an error in a change of 0.60 in the logarithm, against a bar of 0.30 and 0.50 for predicting no change"}}, "limits": "Three ordered boundaries stand for a polycrystal's. The sites fill independently, so solutes neither attract nor repel one another, beyond their own images 5 to 10 Å away. Whether the solute would dissolve or precipitate isn't tested. A site is set aside if the boundary rebuilds around it and stays so without the solute. In the small cell one grain can slide about 1 Å towards a solute. Such sites are kept, and their number is rough. A solute with no preference comes out near −0.05 eV, since the sites that are counted can make several monolayers. The boundaries in Ti, hcp Co and Au include twins or other boundaries of low energy, since some that are more general rebuild in the potential. r²SCAN in the DFT code gives hcp Co a fault of −75 mJ/m², against a measured 27 (Korner 1983), and magnetises Pd, which is held nonmagnetic here. The causes are unchecked. A solute with spin starts from one state in each cell, and no lower one is sought. In test cells of non-magnetic metals, of which only Cu's had a grain boundary, other starts lowered none by more than 0.13 eV, except Co in Au (0.7 eV). At the twist boundaries of Ti and hcp Co, the k-mesh lacks some of the cell's symmetry along its long axis, which the DFT code may warn of. The effect wasn't measured.", "values": [{"property": "volume that one dissolved atom adds", "value": 1.465, "unit": "Å³"}, {"property": "free energy of segregation to the boundaries", "value": -1.491, "unit": "eV"}, {"property": "segregation energy at the deepest site that was calculated", "value": -2.413, "unit": "eV"}], "free_energy_of_segregation_eV_by_kelvin": {"400": -1.534, "500": -1.519, "600": -1.51, "700": -1.503, "800": -1.496, "900": -1.483}, "report": "Mo is bcc here, with a = 3.151 Å and a bulk modulus of 271 GPa.\nIn the grain, Br (in place of one Mo, 14 neighbours at 2.75–3.20 Å and the next at 4.46) changes the volume by +1.46 Å³, or +9% of one Mo atom's. The learned potential PET-OMat relaxed that cell, and r²SCAN relaxed it further.\nThe energy to move one Br from the grain to each site, without vibrations, so that a negative one attracts it. The learned potential PET-OMat picked and first relaxed these sites, and r²SCAN in the DFT code relaxed them further wherever its forces asked for that. A site's number names a place in that clean boundary, and is the same for every solute in this metal. Its count can take in other sites that are nearly alike.\n  Σ3(111) tilt, clean 2.05 J/m² at 0 K:\n    -1.48 eV, counted as 5.8 sites/nm² (in place of one Mo, 0.1 Å from site 3, 14 neighbours at 2.79–3.40 Å and the next at 4.38)\n    -1.39 eV, counted as 11.6 sites/nm² (in place of one Mo, 0.5 Å from site 2, 3 neighbours at 2.55 Å and the next at 2.91)\n    -1.39 eV, counted as 11.6 sites/nm² (in place of one Mo, 0.4 Å from site 1, with like sites only 2.45 Å apart, 9 neighbours at 2.43–3.01 Å and the next at 3.37)\n  Σ5(310) tilt, clean 1.83 J/m² at 0 K:\n    -1.64 eV, counted as 6.4 sites/nm² (in place of one Mo, 0.5 Å from site 1, 6 neighbours at 2.57–2.88 Å and the next at 3.04)\n    -1.45 eV, counted as 12.7 sites/nm² (in place of one Mo, 0.1 Å from site 2, with like sites only 2.54 Å apart, 13 neighbours at 2.52–3.47 Å and the next at 3.95)\n    -0.95 eV, counted as 12.7 sites/nm² (in place of one Mo, 0.5 Å from site 3, 4 neighbours at 2.49–2.64 Å and the next at 2.92)\n  Σ5(210) tilt, clean 2.24 J/m² at 0 K:\n    -2.41 eV, counted as 4.5 sites/nm² (in place of one Mo, 0.3 Å from site 3, 12 neighbours at 2.56–3.47 Å and the next at 3.91)\n    -2.37 eV, counted as 4.5 sites/nm² (in place of one Mo, 0.3 Å from site 4, 6 neighbours at 2.53–2.85 Å and the next at 3.19)\n    Sites set aside, since the metal stayed rebuilt in the potential once the solute was gone: 1.\nTo the three boundaries together, at 850 K and a quarter of a monolayer, the free energy of segregation is -1.49 eV. It would be -1.67 without the vibrations and thermal expansion, which are the learned potential's, on the structures that it relaxed.", "cells": [{"cell": "clean grain", "k_mesh": [6, 6, 6], "energy_eV": -635852.1504372944, "stress_GPa": [[0.0661, 0.0, -0.0], [0.0, 0.0661, 0.0], [-0.0, 0.0, 0.0661]], "total_site_moment_bohr_magnetons": 0.0, "start_made_by": "the ideal lattice", "start_angstrom": {"symbols": ["Mo", "Mo", "Mo", "Mo", "Mo", "Mo", "Mo", "Mo", "Mo", "Mo", "Mo", "Mo", "Mo", "Mo", "Mo", "Mo", "Mo", "Mo", "Mo", "Mo", "Mo", "Mo", "Mo", "Mo", "Mo", "Mo", "Mo", "Mo", "Mo", "Mo", "Mo", "Mo", "Mo", "Mo", "Mo", "Mo", "Mo", "Mo", "Mo", "Mo", "Mo", "Mo", "Mo", "Mo", "Mo", "Mo", "Mo", "Mo", "Mo", "Mo", "Mo", "Mo", "Mo", "Mo", "Mo", "Mo", "Mo", "Mo", "Mo", "Mo", "Mo", "Mo", "Mo", "Mo", "Mo", "Mo", "Mo", "Mo", "Mo", "Mo", "Mo", "Mo", "Mo", "Mo", "Mo", "Mo", "Mo", "Mo", "Mo", "Mo", "Mo", "Mo", "Mo", "Mo", "Mo", "Mo", "Mo", "Mo", "Mo", "Mo", "Mo", "Mo", "Mo", "Mo", "Mo", "Mo", "Mo", "Mo", "Mo", "Mo", "Mo", "Mo", "Mo", "Mo", "Mo", "Mo", "Mo", "Mo", "Mo", "Mo", "Mo", "Mo", "Mo", "Mo", "Mo", "Mo", "Mo", "Mo", "Mo", "Mo", "Mo", "Mo", "Mo", "Mo", "Mo", "Mo", "Mo", "Mo"], "cell": [[12.6044, 0.0, 0.0], [0.0, 12.6044, 0.0], [0.0, 0.0, 12.6044]], "positions": [[0.0, 0.0, 0.0], [1.57555, 1.57555, 1.57555], [0.0, 0.0, 3.1511], [1.57555, 1.57555, 4.72665], [0.0, 0.0, 6.3022], [1.57555, 1.57555, 7.87775], [0.0, 0.0, 9.4533], [1.57555, 1.57555, 11.02885], [0.0, 3.1511, 0.0], [1.57555, 4.72665, 1.57555], [0.0, 3.1511, 3.1511], [1.57555, 4.72665, 4.72665], [0.0, 3.1511, 6.3022], [1.57555, 4.72665, 7.87775], [0.0, 3.1511, 9.4533], [1.57555, 4.72665, 11.02885], [0.0, 6.3022, 0.0], [1.57555, 7.87775, 1.57555], [0.0, 6.3022, 3.1511], [1.57555, 7.87775, 4.72665], [0.0, 6.3022, 6.3022], [1.57555, 7.87775, 7.87775], [0.0, 6.3022, 9.4533], [1.57555, 7.87775, 11.02885], [0.0, 9.4533, 0.0], [1.57555, 11.02885, 1.57555], [0.0, 9.4533, 3.1511], [1.57555, 11.02885, 4.72665], [0.0, 9.4533, 6.3022], [1.57555, 11.02885, 7.87775], [0.0, 9.4533, 9.4533], [1.57555, 11.02885, 11.02885], [3.1511, 0.0, 0.0], [4.72665, 1.57555, 1.57555], [3.1511, 0.0, 3.1511], [4.72665, 1.57555, 4.72665], [3.1511, 0.0, 6.3022], [4.72665, 1.57555, 7.87775], [3.1511, 0.0, 9.4533], [4.72665, 1.57555, 11.02885], [3.1511, 3.1511, 0.0], [4.72665, 4.72665, 1.57555], [3.1511, 3.1511, 3.1511], [4.72665, 4.72665, 4.72665], [3.1511, 3.1511, 6.3022], [4.72665, 4.72665, 7.87775], [3.1511, 3.1511, 9.4533], [4.72665, 4.72665, 11.02885], [3.1511, 6.3022, 0.0], [4.72665, 7.87775, 1.57555], [3.1511, 6.3022, 3.1511], [4.72665, 7.87775, 4.72665], [3.1511, 6.3022, 6.3022], [4.72665, 7.87775, 7.87775], [3.1511, 6.3022, 9.4533], [4.72665, 7.87775, 11.02885], [3.1511, 9.4533, 0.0], [4.72665, 11.02885, 1.57555], [3.1511, 9.4533, 3.1511], [4.72665, 11.02885, 4.72665], [3.1511, 9.4533, 6.3022], [4.72665, 11.02885, 7.87775], [3.1511, 9.4533, 9.4533], [4.72665, 11.02885, 11.02885], [6.3022, 0.0, 0.0], [7.87775, 1.57555, 1.57555], [6.3022, 0.0, 3.1511], [7.87775, 1.57555, 4.72665], [6.3022, 0.0, 6.3022], [7.87775, 1.57555, 7.87775], [6.3022, 0.0, 9.4533], [7.87775, 1.57555, 11.02885], [6.3022, 3.1511, 0.0], [7.87775, 4.72665, 1.57555], [6.3022, 3.1511, 3.1511], [7.87775, 4.72665, 4.72665], [6.3022, 3.1511, 6.3022], [7.87775, 4.72665, 7.87775], [6.3022, 3.1511, 9.4533], [7.87775, 4.72665, 11.02885], [6.3022, 6.3022, 0.0], [7.87775, 7.87775, 1.57555], [6.3022, 6.3022, 3.1511], [7.87775, 7.87775, 4.72665], [6.3022, 6.3022, 6.3022], [7.87775, 7.87775, 7.87775], [6.3022, 6.3022, 9.4533], [7.87775, 7.87775, 11.02885], [6.3022, 9.4533, 0.0], [7.87775, 11.02885, 1.57555], [6.3022, 9.4533, 3.1511], [7.87775, 11.02885, 4.72665], [6.3022, 9.4533, 6.3022], [7.87775, 11.02885, 7.87775], [6.3022, 9.4533, 9.4533], [7.87775, 11.02885, 11.02885], [9.4533, 0.0, 0.0], [11.02885, 1.57555, 1.57555], [9.4533, 0.0, 3.1511], [11.02885, 1.57555, 4.72665], [9.4533, 0.0, 6.3022], [11.02885, 1.57555, 7.87775], [9.4533, 0.0, 9.4533], [11.02885, 1.57555, 11.02885], [9.4533, 3.1511, 0.0], [11.02885, 4.72665, 1.57555], [9.4533, 3.1511, 3.1511], [11.02885, 4.72665, 4.72665], [9.4533, 3.1511, 6.3022], [11.02885, 4.72665, 7.87775], [9.4533, 3.1511, 9.4533], [11.02885, 4.72665, 11.02885], [9.4533, 6.3022, 0.0], [11.02885, 7.87775, 1.57555], [9.4533, 6.3022, 3.1511], [11.02885, 7.87775, 4.72665], [9.4533, 6.3022, 6.3022], [11.02885, 7.87775, 7.87775], [9.4533, 6.3022, 9.4533], [11.02885, 7.87775, 11.02885], [9.4533, 9.4533, 0.0], [11.02885, 11.02885, 1.57555], [9.4533, 9.4533, 3.1511], [11.02885, 11.02885, 4.72665], [9.4533, 9.4533, 6.3022], [11.02885, 11.02885, 7.87775], [9.4533, 9.4533, 9.4533], [11.02885, 11.02885, 11.02885]]}, "relaxed_by_dft_angstrom": {"symbols": ["Mo", "Mo", "Mo", "Mo", "Mo", "Mo", "Mo", "Mo", "Mo", "Mo", "Mo", "Mo", "Mo", "Mo", "Mo", "Mo", "Mo", "Mo", "Mo", "Mo", "Mo", "Mo", "Mo", "Mo", "Mo", "Mo", "Mo", "Mo", "Mo", "Mo", "Mo", "Mo", "Mo", "Mo", "Mo", "Mo", "Mo", "Mo", "Mo", "Mo", "Mo", "Mo", "Mo", "Mo", "Mo", "Mo", "Mo", "Mo", "Mo", "Mo", "Mo", "Mo", "Mo", "Mo", "Mo", "Mo", "Mo", "Mo", "Mo", "Mo", "Mo", "Mo", "Mo", "Mo", "Mo", "Mo", "Mo", "Mo", "Mo", "Mo", "Mo", "Mo", "Mo", "Mo", "Mo", "Mo", "Mo", "Mo", "Mo", "Mo", "Mo", "Mo", "Mo", "Mo", "Mo", "Mo", "Mo", "Mo", "Mo", "Mo", "Mo", "Mo", "Mo", "Mo", "Mo", "Mo", "Mo", "Mo", "Mo", "Mo", "Mo", "Mo", "Mo", "Mo", "Mo", "Mo", "Mo", "Mo", "Mo", "Mo", "Mo", "Mo", "Mo", "Mo", "Mo", "Mo", "Mo", "Mo", "Mo", "Mo", "Mo", "Mo", "Mo", "Mo", "Mo", "Mo", "Mo", "Mo"], "cell": [[12.6044, 0.0, 0.0], [0.0, 12.6044, 0.0], [0.0, 0.0, 12.6044]], "positions": [[0.0, 0.0, 0.0], [1.57555, 1.57555, 1.57555], [0.0, 0.0, 3.1511], [1.57555, 1.57555, 4.72665], [0.0, 0.0, 6.3022], [1.57555, 1.57555, 7.87775], [0.0, 0.0, 9.4533], [1.57555, 1.57555, 11.02885], [0.0, 3.1511, 0.0], [1.57555, 4.72665, 1.57555], [0.0, 3.1511, 3.1511], [1.57555, 4.72665, 4.72665], [0.0, 3.1511, 6.3022], [1.57555, 4.72665, 7.87775], [0.0, 3.1511, 9.4533], [1.57555, 4.72665, 11.02885], [0.0, 6.3022, 0.0], [1.57555, 7.87775, 1.57555], [0.0, 6.3022, 3.1511], [1.57555, 7.87775, 4.72665], [0.0, 6.3022, 6.3022], [1.57555, 7.87775, 7.87775], [0.0, 6.3022, 9.4533], [1.57555, 7.87775, 11.02885], [0.0, 9.4533, 0.0], [1.57555, 11.02885, 1.57555], [0.0, 9.4533, 3.1511], [1.57555, 11.02885, 4.72665], [0.0, 9.4533, 6.3022], [1.57555, 11.02885, 7.87775], [0.0, 9.4533, 9.4533], [1.57555, 11.02885, 11.02885], [3.1511, 0.0, 0.0], [4.72665, 1.57555, 1.57555], [3.1511, 0.0, 3.1511], [4.72665, 1.57555, 4.72665], [3.1511, 0.0, 6.3022], [4.72665, 1.57555, 7.87775], [3.1511, 0.0, 9.4533], [4.72665, 1.57555, 11.02885], [3.1511, 3.1511, 0.0], [4.72665, 4.72665, 1.57555], [3.1511, 3.1511, 3.1511], [4.72665, 4.72665, 4.72665], [3.1511, 3.1511, 6.3022], [4.72665, 4.72665, 7.87775], [3.1511, 3.1511, 9.4533], [4.72665, 4.72665, 11.02885], [3.1511, 6.3022, 0.0], [4.72665, 7.87775, 1.57555], [3.1511, 6.3022, 3.1511], [4.72665, 7.87775, 4.72665], [3.1511, 6.3022, 6.3022], [4.72665, 7.87775, 7.87775], [3.1511, 6.3022, 9.4533], [4.72665, 7.87775, 11.02885], [3.1511, 9.4533, 0.0], [4.72665, 11.02885, 1.57555], [3.1511, 9.4533, 3.1511], [4.72665, 11.02885, 4.72665], [3.1511, 9.4533, 6.3022], [4.72665, 11.02885, 7.87775], [3.1511, 9.4533, 9.4533], [4.72665, 11.02885, 11.02885], [6.3022, 0.0, 0.0], [7.87775, 1.57555, 1.57555], [6.3022, 0.0, 3.1511], [7.87775, 1.57555, 4.72665], [6.3022, 0.0, 6.3022], [7.87775, 1.57555, 7.87775], [6.3022, 0.0, 9.4533], [7.87775, 1.57555, 11.02885], [6.3022, 3.1511, 0.0], [7.87775, 4.72665, 1.57555], [6.3022, 3.1511, 3.1511], [7.87775, 4.72665, 4.72665], [6.3022, 3.1511, 6.3022], [7.87775, 4.72665, 7.87775], [6.3022, 3.1511, 9.4533], [7.87775, 4.72665, 11.02885], [6.3022, 6.3022, 0.0], [7.87775, 7.87775, 1.57555], [6.3022, 6.3022, 3.1511], [7.87775, 7.87775, 4.72665], [6.3022, 6.3022, 6.3022], [7.87775, 7.87775, 7.87775], [6.3022, 6.3022, 9.4533], [7.87775, 7.87775, 11.02885], [6.3022, 9.4533, 0.0], [7.87775, 11.02885, 1.57555], [6.3022, 9.4533, 3.1511], [7.87775, 11.02885, 4.72665], [6.3022, 9.4533, 6.3022], [7.87775, 11.02885, 7.87775], [6.3022, 9.4533, 9.4533], [7.87775, 11.02885, 11.02885], [9.4533, 0.0, 0.0], [11.02885, 1.57555, 1.57555], [9.4533, 0.0, 3.1511], [11.02885, 1.57555, 4.72665], [9.4533, 0.0, 6.3022], [11.02885, 1.57555, 7.87775], [9.4533, 0.0, 9.4533], [11.02885, 1.57555, 11.02885], [9.4533, 3.1511, 0.0], [11.02885, 4.72665, 1.57555], [9.4533, 3.1511, 3.1511], [11.02885, 4.72665, 4.72665], [9.4533, 3.1511, 6.3022], [11.02885, 4.72665, 7.87775], [9.4533, 3.1511, 9.4533], [11.02885, 4.72665, 11.02885], [9.4533, 6.3022, 0.0], [11.02885, 7.87775, 1.57555], [9.4533, 6.3022, 3.1511], [11.02885, 7.87775, 4.72665], [9.4533, 6.3022, 6.3022], [11.02885, 7.87775, 7.87775], [9.4533, 6.3022, 9.4533], [11.02885, 7.87775, 11.02885], [9.4533, 9.4533, 0.0], [11.02885, 11.02885, 1.57555], [9.4533, 9.4533, 3.1511], [11.02885, 11.02885, 4.72665], [9.4533, 9.4533, 6.3022], [11.02885, 11.02885, 7.87775], [9.4533, 9.4533, 9.4533], [11.02885, 11.02885, 11.02885]]}}, {"cell": "grain with one Br", "site": "in place of one Mo, 14 neighbours at 2.75–3.20 Å and the next at 4.46", "energy_from_the_grain_eV": 0.0, "k_mesh": [6, 6, 6], "energy_eV": -633673.6973189925, "stress_GPa": [[-0.132, -0.0, -0.0], [-0.0, -0.132, -0.0], [-0.0, -0.0, -0.132]], "total_site_moment_bohr_magnetons": 0.0, "start_made_by": "relaxation in the learned potential PET-OMat", "start_angstrom": {"symbols": ["Br", "Mo", "Mo", "Mo", "Mo", "Mo", "Mo", "Mo", "Mo", "Mo", "Mo", "Mo", "Mo", "Mo", "Mo", "Mo", "Mo", "Mo", "Mo", "Mo", "Mo", "Mo", "Mo", "Mo", "Mo", "Mo", "Mo", "Mo", "Mo", "Mo", "Mo", "Mo", "Mo", "Mo", "Mo", "Mo", "Mo", "Mo", "Mo", "Mo", "Mo", "Mo", "Mo", "Mo", "Mo", "Mo", "Mo", "Mo", "Mo", "Mo", "Mo", "Mo", "Mo", "Mo", "Mo", "Mo", "Mo", "Mo", "Mo", "Mo", "Mo", "Mo", "Mo", "Mo", "Mo", "Mo", "Mo", "Mo", "Mo", "Mo", "Mo", "Mo", "Mo", "Mo", "Mo", "Mo", "Mo", "Mo", "Mo", "Mo", "Mo", "Mo", "Mo", "Mo", "Mo", "Mo", "Mo", "Mo", "Mo", "Mo", "Mo", "Mo", "Mo", "Mo", "Mo", "Mo", "Mo", "Mo", "Mo", "Mo", "Mo", "Mo", "Mo", "Mo", "Mo", "Mo", "Mo", "Mo", "Mo", "Mo", "Mo", "Mo", "Mo", "Mo", "Mo", "Mo", "Mo", "Mo", "Mo", "Mo", "Mo", "Mo", "Mo", "Mo", "Mo", "Mo", "Mo", "Mo"], "cell": [[12.6044, 0.0, 0.0], [0.0, 12.6044, 0.0], [0.0, 0.0, 12.6044]], "positions": [[0.000457, 0.001355, 0.004553], [1.582442, 1.58334, 1.586538], [0.000457, 0.001355, 3.201586], [1.580398, 1.581296, 4.73756], [0.000457, 0.001355, 6.306753], [1.580398, 1.581296, 7.875946], [0.000457, 0.001355, 9.41192], [1.582442, 1.58334, 11.026968], [0.000457, 3.198388, 0.004553], [1.580398, 4.734362, 1.584493], [0.000457, 3.151488, 3.154685], [1.575817, 4.7273, 4.730497], [0.000457, 3.152904, 6.306753], [1.575817, 4.7273, 7.883008], [0.000457, 3.151488, 9.45882], [1.580398, 4.734362, 11.029012], [0.000457, 6.303555, 0.004553], [1.580398, 7.872748, 1.584493], [0.000457, 6.303555, 3.156102], [1.575817, 7.879811, 4.730497], [0.000457, 6.303555, 6.306753], [1.575817, 7.879811, 7.883008], [0.000457, 6.303555, 9.457404], [1.580398, 7.872748, 11.029012], [0.000457, 9.408722, 0.004553], [1.582442, 11.02377, 1.586538], [0.000457, 9.455623, 3.154685], [1.580398, 11.025815, 4.73756], [0.000457, 9.454206, 6.306753], [1.580398, 11.025815, 7.875946], [0.000457, 9.455623, 9.45882], [1.582442, 11.02377, 11.026968], [3.19749, 0.001355, 0.004553], [4.733464, 1.581296, 1.584493], [3.15059, 0.001355, 3.154685], [4.726402, 1.576715, 4.730497], [3.152006, 0.001355, 6.306753], [4.726402, 1.576715, 7.883008], [3.15059, 0.001355, 9.45882], [4.733464, 1.581296, 11.029012], [3.15059, 3.151488, 0.004553], [4.726402, 4.7273, 1.579912], [3.148365, 3.149263, 3.15246], [4.729008, 4.729906, 4.733103], [3.152074, 3.152973, 6.306753], [4.729008, 4.729906, 7.880402], [3.148365, 3.149263, 9.461045], [4.726402, 4.7273, 11.033593], [3.152006, 6.303555, 0.004553], [4.726402, 7.879811, 1.579912], [3.152074, 6.303555, 3.15617], [4.729008, 7.877205, 4.733103], [3.152326, 6.303555, 6.306753], [4.729008, 7.877205, 7.880402], [3.152074, 6.303555, 9.457335], [4.726402, 7.879811, 11.033593], [3.15059, 9.455623, 0.004553], [4.733464, 11.025815, 1.584493], [3.148365, 9.457848, 3.15246], [4.726402, 11.030396, 4.730497], [3.152074, 9.454138, 6.306753], [4.726402, 11.030396, 7.883008], [3.148365, 9.457848, 9.461045], [4.733464, 11.025815, 11.029012], [6.302657, 0.001355, 0.004553], [7.87185, 1.581296, 1.584493], [6.302657, 0.001355, 3.156102], [7.878913, 1.576715, 4.730497], [6.302657, 0.001355, 6.306753], [7.878913, 1.576715, 7.883008], [6.302657, 0.001355, 9.457404], [7.87185, 1.581296, 11.029012], [6.302657, 3.152904, 0.004553], [7.878913, 4.7273, 1.579912], [6.302657, 3.152973, 3.15617], [7.876307, 4.729906, 4.733103], [6.302657, 3.153224, 6.306753], [7.876307, 4.729906, 7.880402], [6.302657, 3.152973, 9.457335], [7.878913, 4.7273, 11.033593], [6.302657, 6.303555, 0.004553], [7.878913, 7.879811, 1.579912], [6.302657, 6.303555, 3.156421], [7.876307, 7.877205, 4.733103], [6.302657, 6.303555, 6.306753], [7.876307, 7.877205, 7.880402], [6.302657, 6.303555, 9.457084], [7.878913, 7.879811, 11.033593], [6.302657, 9.454206, 0.004553], [7.87185, 11.025815, 1.584493], [6.302657, 9.454138, 3.15617], [7.878913, 11.030396, 4.730497], [6.302657, 9.453887, 6.306753], [7.878913, 11.030396, 7.883008], [6.302657, 9.454138, 9.457335], [7.87185, 11.025815, 11.029012], [9.407824, 0.001355, 0.004553], [11.022872, 1.58334, 1.586538], [9.454724, 0.001355, 3.154685], [11.024917, 1.581296, 4.73756], [9.453308, 0.001355, 6.306753], [11.024917, 1.581296, 7.875946], [9.454724, 0.001355, 9.45882], [11.022872, 1.58334, 11.026968], [9.454724, 3.151488, 0.004553], [11.024917, 4.734362, 1.584493], [9.45695, 3.149263, 3.15246], [11.029498, 4.7273, 4.730497], [9.45324, 3.152973, 6.306753], [11.029498, 4.7273, 7.883008], [9.45695, 3.149263, 9.461045], [11.024917, 4.734362, 11.029012], [9.453308, 6.303555, 0.004553], [11.024917, 7.872748, 1.584493], [9.45324, 6.303555, 3.15617], [11.029498, 7.879811, 4.730497], [9.452989, 6.303555, 6.306753], [11.029498, 7.879811, 7.883008], [9.45324, 6.303555, 9.457335], [11.024917, 7.872748, 11.029012], [9.454724, 9.455623, 0.004553], [11.022872, 11.02377, 1.586538], [9.45695, 9.457848, 3.15246], [11.024917, 11.025815, 4.73756], [9.45324, 9.454138, 6.306753], [11.024917, 11.025815, 7.875946], [9.45695, 9.457848, 9.461045], [11.022872, 11.02377, 11.026968]]}, "relaxed_by_dft_angstrom": {"symbols": ["Br", "Mo", "Mo", "Mo", "Mo", "Mo", "Mo", "Mo", "Mo", "Mo", "Mo", "Mo", "Mo", "Mo", "Mo", "Mo", "Mo", "Mo", "Mo", "Mo", "Mo", "Mo", "Mo", "Mo", "Mo", "Mo", "Mo", "Mo", "Mo", "Mo", "Mo", "Mo", "Mo", "Mo", "Mo", "Mo", "Mo", "Mo", "Mo", "Mo", "Mo", "Mo", "Mo", "Mo", "Mo", "Mo", "Mo", "Mo", "Mo", "Mo", "Mo", "Mo", "Mo", "Mo", "Mo", "Mo", "Mo", "Mo", "Mo", "Mo", "Mo", "Mo", "Mo", "Mo", "Mo", "Mo", "Mo", "Mo", "Mo", "Mo", "Mo", "Mo", "Mo", "Mo", "Mo", "Mo", "Mo", "Mo", "Mo", "Mo", "Mo", "Mo", "Mo", "Mo", "Mo", "Mo", "Mo", "Mo", "Mo", "Mo", "Mo", "Mo", "Mo", "Mo", "Mo", "Mo", "Mo", "Mo", "Mo", "Mo", "Mo", "Mo", "Mo", "Mo", "Mo", "Mo", "Mo", "Mo", "Mo", "Mo", "Mo", "Mo", "Mo", "Mo", "Mo", "Mo", "Mo", "Mo", "Mo", "Mo", "Mo", "Mo", "Mo", "Mo", "Mo", "Mo", "Mo", "Mo"], "cell": [[12.6044, 0.0, 0.0], [0.0, 12.6044, 0.0], [0.0, 0.0, 12.6044]], "positions": [[0.000457, 0.001355, 0.004553], [1.590663, 1.591561, 1.594759], [0.000457, 0.001355, 3.206547], [1.578488, 1.579387, 4.739754], [0.000457, 0.001355, 6.306753], [1.578488, 1.579387, 7.873752], [0.000457, 0.001355, 9.406958], [1.590663, 1.591561, 11.018747], [0.000457, 3.20335, 0.004553], [1.578488, 4.736556, 1.582584], [0.000457, 3.152062, 3.155259], [1.575537, 4.726793, 4.729991], [0.000457, 3.155807, 6.306753], [1.575537, 4.726793, 7.883515], [0.000457, 3.152062, 9.458246], [1.578488, 4.736556, 11.030921], [0.000457, 6.303555, 0.004553], [1.578488, 7.870554, 1.582584], [0.000457, 6.303555, 3.159005], [1.575537, 7.880317, 4.729991], [0.000457, 6.303555, 6.306753], [1.575537, 7.880317, 7.883515], [0.000457, 6.303555, 9.454501], [1.578488, 7.870554, 11.030921], [0.000457, 9.403761, 0.004553], [1.590663, 11.015549, 1.594759], [0.000457, 9.455049, 3.155259], [1.578488, 11.027724, 4.739754], [0.000457, 9.451303, 6.306753], [1.578488, 11.027724, 7.873752], [0.000457, 9.455049, 9.458246], [1.590663, 11.015549, 11.018747], [3.202452, 0.001355, 0.004553], [4.735658, 1.579387, 1.582584], [3.151164, 0.001355, 3.155259], [4.725895, 1.576435, 4.729991], [3.154909, 0.001355, 6.306753], [4.725895, 1.576435, 7.883515], [3.151164, 0.001355, 9.458246], [4.735658, 1.579387, 11.030921], [3.151164, 3.152062, 0.004553], [4.725895, 4.726793, 1.579632], [3.145787, 3.146685, 3.149882], [4.728166, 4.729064, 4.732261], [3.152535, 3.153433, 6.306753], [4.728166, 4.729064, 7.881244], [3.145787, 3.146685, 9.463623], [4.725895, 4.726793, 11.033873], [3.154909, 6.303555, 0.004553], [4.725895, 7.880317, 1.579632], [3.152535, 6.303555, 3.156631], [4.728166, 7.878047, 4.732261], [3.154868, 6.303555, 6.306753], [4.728166, 7.878047, 7.881244], [3.152535, 6.303555, 9.456875], [4.725895, 7.880317, 11.033873], [3.151164, 9.455049, 0.004553], [4.735658, 11.027724, 1.582584], [3.145787, 9.460426, 3.149882], [4.725895, 11.030676, 4.729991], [3.152535, 9.453677, 6.306753], [4.725895, 11.030676, 7.883515], [3.145787, 9.460426, 9.463623], [4.735658, 11.027724, 11.030921], [6.302657, 0.001355, 0.004553], [7.869656, 1.579387, 1.582584], [6.302657, 0.001355, 3.159005], [7.879419, 1.576435, 4.729991], [6.302657, 0.001355, 6.306753], [7.879419, 1.576435, 7.883515], [6.302657, 0.001355, 9.454501], [7.869656, 1.579387, 11.030921], [6.302657, 3.155807, 0.004553], [7.879419, 4.726793, 1.579632], [6.302657, 3.153433, 3.156631], [7.877149, 4.729064, 4.732261], [6.302657, 3.155766, 6.306753], [7.877149, 4.729064, 7.881244], [6.302657, 3.153433, 9.456875], [7.879419, 4.726793, 11.033873], [6.302657, 6.303555, 0.004553], [7.879419, 7.880317, 1.579632], [6.302657, 6.303555, 3.158964], [7.877149, 7.878047, 4.732261], [6.302657, 6.303555, 6.306753], [7.877149, 7.878047, 7.881244], [6.302657, 6.303555, 9.454542], [7.879419, 7.880317, 11.033873], [6.302657, 9.451303, 0.004553], [7.869656, 11.027724, 1.582584], [6.302657, 9.453677, 3.156631], [7.879419, 11.030676, 4.729991], [6.302657, 9.451344, 6.306753], [7.879419, 11.030676, 7.883515], [6.302657, 9.453677, 9.456875], [7.869656, 11.027724, 11.030921], [9.402863, 0.001355, 0.004553], [11.014651, 1.591561, 1.594759], [9.454151, 0.001355, 3.155259], [11.026826, 1.579387, 4.739754], [9.450405, 0.001355, 6.306753], [11.026826, 1.579387, 7.873752], [9.454151, 0.001355, 9.458246], [11.014651, 1.591561, 11.018747], [9.454151, 3.152062, 0.004553], [11.026826, 4.736556, 1.582584], [9.459528, 3.146685, 3.149882], [11.029778, 4.726793, 4.729991], [9.452779, 3.153433, 6.306753], [11.029778, 4.726793, 7.883515], [9.459528, 3.146685, 9.463623], [11.026826, 4.736556, 11.030921], [9.450405, 6.303555, 0.004553], [11.026826, 7.870554, 1.582584], [9.452779, 6.303555, 3.156631], [11.029778, 7.880317, 4.729991], [9.450446, 6.303555, 6.306753], [11.029778, 7.880317, 7.883515], [9.452779, 6.303555, 9.456875], [11.026826, 7.870554, 11.030921], [9.454151, 9.455049, 0.004553], [11.014651, 11.015549, 1.594759], [9.459528, 9.460426, 3.149882], [11.026826, 11.027724, 4.739754], [9.452779, 9.453677, 6.306753], [11.026826, 11.027724, 7.873752], [9.459528, 9.460426, 9.463623], [11.014651, 11.015549, 11.018747]]}}, {"cell": "clean Σ3(111) tilt boundary", "k_mesh": [5, 5, 2], "energy_eV": -476871.49597638065, "stress_GPa": [[2.1327, -0.0106, -0.0031], [-0.0106, 2.119, -0.0477], [-0.0031, -0.0477, 0.9486]], "total_site_moment_bohr_magnetons": 0.0, "start_made_by": "relaxation in the learned potential PET-OMat", "start_angstrom": {"symbols": ["Mo", "Mo", "Mo", "Mo", "Mo", "Mo", "Mo", "Mo", "Mo", "Mo", "Mo", "Mo", "Mo", "Mo", "Mo", "Mo", "Mo", "Mo", "Mo", "Mo", "Mo", "Mo", "Mo", "Mo", "Mo", "Mo", "Mo", "Mo", "Mo", "Mo", "Mo", "Mo", "Mo", "Mo", "Mo", "Mo", "Mo", "Mo", "Mo", "Mo", "Mo", "Mo", "Mo", "Mo", "Mo", "Mo", "Mo", "Mo", "Mo", "Mo", "Mo", "Mo", "Mo", "Mo", "Mo", "Mo", "Mo", "Mo", "Mo", "Mo", "Mo", "Mo", "Mo", "Mo", "Mo", "Mo", "Mo", "Mo", "Mo", "Mo", "Mo", "Mo", "Mo", "Mo", "Mo", "Mo", "Mo", "Mo", "Mo", "Mo", "Mo", "Mo", "Mo", "Mo", "Mo", "Mo", "Mo", "Mo", "Mo", "Mo", "Mo", "Mo", "Mo", "Mo", "Mo", "Mo"], "cell": [[8.912657, 0.0, 0.0], [4.456328, 7.718587, 0.0], [-1.931076, 0.771859, 22.430559]], "positions": [[-0.902626, 1.562331, 17.290466], [1.399694, 2.72393, 18.512611], [3.628939, 4.012371, 19.229863], [-0.82497, 1.433999, 20.139424], [1.400977, 2.724007, 21.103054], [3.631038, 4.007791, 21.969558], [1.105023, 0.664023, 0.485486], [3.335085, 1.947806, 1.35199], [5.561031, 3.237814, 2.315621], [1.107122, 0.659443, 3.225182], [3.336367, 1.947883, 3.942433], [5.638687, 3.109482, 5.164578], [1.254547, 2.976905, 16.066221], [5.712955, 8.122096, 15.34456], [3.481143, 1.694458, 14.435229], [1.254851, 2.977047, 13.47698], [5.709964, 8.125701, 12.613772], [3.482292, 1.692371, 11.679407], [1.25377, 2.979443, 10.775637], [1.254262, 0.405406, 9.841272], [3.48121, 1.694767, 8.978065], [1.254918, 2.977355, 8.019815], [1.25127, 0.409011, 7.110484], [3.481514, 1.694908, 6.388823], [1.325538, 5.421625, 17.290466], [3.627858, 6.583223, 18.512611], [5.857103, 7.871664, 19.229863], [1.403195, 5.293293, 20.139424], [3.629141, 6.5833, 21.103054], [5.859202, 7.867084, 21.969558], [3.333187, 4.523316, 0.485486], [5.563249, 5.8071, 1.35199], [7.789195, 7.097108, 2.315621], [3.335286, 4.518736, 3.225182], [5.564531, 5.807177, 3.942433], [7.866851, 6.968776, 5.164578], [3.482712, 6.836199, 16.066221], [3.484791, 4.262803, 15.34456], [5.709307, 5.553752, 14.435229], [3.483015, 6.83634, 13.47698], [3.4818, 4.266408, 12.613772], [5.710456, 5.551664, 11.679407], [3.481934, 6.838736, 10.775637], [3.482426, 4.264699, 9.841272], [5.709375, 5.55406, 8.978065], [3.483082, 6.836649, 8.019815], [3.479435, 4.268304, 7.110484], [5.709678, 5.554202, 6.388823], [3.553702, 1.562331, 17.290466], [5.856023, 2.72393, 18.512611], [8.085267, 4.012371, 19.229863], [3.631359, 1.433999, 20.139424], [5.857305, 2.724007, 21.103054], [8.087367, 4.007791, 21.969558], [5.561351, 0.664023, 0.485486], [7.791413, 1.947806, 1.35199], [10.017359, 3.237814, 2.315621], [5.56345, 0.659443, 3.225182], [7.792695, 1.947883, 3.942433], [10.095016, 3.109482, 5.164578], [5.710876, 2.976905, 16.066221], [10.169283, 8.122096, 15.34456], [7.937472, 1.694458, 14.435229], [5.711179, 2.977047, 13.47698], [10.166292, 8.125701, 12.613772], [7.93862, 1.692371, 11.679407], [5.710098, 2.979443, 10.775637], [5.71059, 0.405406, 9.841272], [7.937539, 1.694767, 8.978065], [5.711246, 2.977355, 8.019815], [5.707599, 0.409011, 7.110484], [7.937842, 1.694908, 6.388823], [5.781867, 5.421625, 17.290466], [8.084187, 6.583223, 18.512611], [10.313432, 7.871664, 19.229863], [5.859523, 5.293293, 20.139424], [8.085469, 6.5833, 21.103054], [10.315531, 7.867084, 21.969558], [7.789516, 4.523316, 0.485486], [10.019577, 5.8071, 1.35199], [12.245523, 7.097108, 2.315621], [7.791615, 4.518736, 3.225182], [10.020859, 5.807177, 3.942433], [12.32318, 6.968776, 5.164578], [7.93904, 6.836199, 16.066221], [7.941119, 4.262803, 15.34456], [10.165636, 5.553752, 14.435229], [7.939343, 6.83634, 13.47698], [7.938128, 4.266408, 12.613772], [10.166784, 5.551664, 11.679407], [7.938262, 6.838736, 10.775637], [7.938754, 4.264699, 9.841272], [10.165703, 5.55406, 8.978065], [7.93941, 6.836649, 8.019815], [7.935763, 4.268304, 7.110484], [10.166006, 5.554202, 6.388823]]}, "relaxed_by_dft_angstrom": {"symbols": ["Mo", "Mo", "Mo", "Mo", "Mo", "Mo", "Mo", "Mo", "Mo", "Mo", "Mo", "Mo", "Mo", "Mo", "Mo", "Mo", "Mo", "Mo", "Mo", "Mo", "Mo", "Mo", "Mo", "Mo", "Mo", "Mo", "Mo", "Mo", "Mo", "Mo", "Mo", "Mo", "Mo", "Mo", "Mo", "Mo", "Mo", "Mo", "Mo", "Mo", "Mo", "Mo", "Mo", "Mo", "Mo", "Mo", "Mo", "Mo", "Mo", "Mo", "Mo", "Mo", "Mo", "Mo", "Mo", "Mo", "Mo", "Mo", "Mo", "Mo", "Mo", "Mo", "Mo", "Mo", "Mo", "Mo", "Mo", "Mo", "Mo", "Mo", "Mo", "Mo", "Mo", "Mo", "Mo", "Mo", "Mo", "Mo", "Mo", "Mo", "Mo", "Mo", "Mo", "Mo", "Mo", "Mo", "Mo", "Mo", "Mo", "Mo", "Mo", "Mo", "Mo", "Mo", "Mo", "Mo"], "cell": [[8.912657, 0.0, 0.0], [4.456328, 7.718587, 0.0], [-1.931076, 0.771859, 22.430559]], "positions": [[-0.900266, 1.562659, 17.299248], [1.403379, 2.722577, 18.505559], [3.626514, 4.017454, 19.21225], [-0.82319, 1.432791, 20.157596], [1.39836, 2.728034, 21.085466], [3.630454, 4.008203, 21.99138], [1.105607, 0.66361, 0.463664], [3.337702, 1.943779, 1.369579], [5.559251, 3.239023, 2.297448], [1.109548, 0.654359, 3.242795], [3.332682, 1.949237, 3.949485], [5.636327, 3.109155, 5.155797], [1.253321, 2.978602, 16.075356], [5.714002, 8.118224, 15.353528], [3.479322, 1.69687, 14.428457], [1.25583, 2.973703, 13.498294], [5.709014, 8.126909, 12.601157], [3.481327, 1.693572, 11.690782], [1.254734, 2.978241, 10.764262], [1.255211, 0.404198, 9.853887], [3.480231, 1.69811, 8.95675], [1.256739, 2.974943, 8.026587], [1.250223, 0.412883, 7.101516], [3.48274, 1.693211, 6.379689], [1.327898, 5.421952, 17.299248], [3.631543, 6.58187, 18.505559], [5.854678, 7.876748, 19.21225], [1.404974, 5.292084, 20.157596], [3.626524, 6.587328, 21.085466], [5.858618, 7.867497, 21.99138], [3.333771, 4.522904, 0.463664], [5.565866, 5.803073, 1.369579], [7.787415, 7.098316, 2.297448], [3.337712, 4.513653, 3.242795], [5.560846, 5.80853, 3.949485], [7.864491, 6.968448, 5.155797], [3.481485, 6.837896, 16.075356], [3.485838, 4.258931, 15.353528], [5.707486, 5.556164, 14.428457], [3.483994, 6.832996, 13.498294], [3.48085, 4.267615, 12.601157], [5.709491, 5.552866, 11.690782], [3.482898, 6.837535, 10.764262], [3.483375, 4.263492, 9.853887], [5.708395, 5.557404, 8.95675], [3.484903, 6.834237, 8.026587], [3.478387, 4.272176, 7.101516], [5.710904, 5.552505, 6.379689], [3.556062, 1.562659, 17.299248], [5.859707, 2.722577, 18.505559], [8.082842, 4.017454, 19.21225], [3.633139, 1.432791, 20.157596], [5.854688, 2.728034, 21.085466], [8.086783, 4.008203, 21.99138], [5.561936, 0.66361, 0.463664], [7.79403, 1.943779, 1.369579], [10.01558, 3.239023, 2.297448], [5.565876, 0.654359, 3.242795], [7.789011, 1.949237, 3.949485], [10.092656, 3.109155, 5.155797], [5.70965, 2.978602, 16.075356], [10.17033, 8.118224, 15.353528], [7.935651, 1.69687, 14.428457], [5.712159, 2.973703, 13.498294], [10.165342, 8.126909, 12.601157], [7.937656, 1.693572, 11.690782], [5.711063, 2.978241, 10.764262], [5.71154, 0.404198, 9.853887], [7.936559, 1.69811, 8.95675], [5.713068, 2.974943, 8.026587], [5.706552, 0.412883, 7.101516], [7.939069, 1.693211, 6.379689], [5.784226, 5.421952, 17.299248], [8.087871, 6.58187, 18.505559], [10.311006, 7.876748, 19.21225], [5.861303, 5.292084, 20.157596], [8.082852, 6.587328, 21.085466], [10.314947, 7.867497, 21.99138], [7.7901, 4.522904, 0.463664], [10.022194, 5.803073, 1.369579], [12.243744, 7.098316, 2.297448], [7.79404, 4.513653, 3.242795], [10.017175, 5.80853, 3.949485], [12.32082, 6.968448, 5.155797], [7.937814, 6.837896, 16.075356], [7.942166, 4.258931, 15.353528], [10.163815, 5.556164, 14.428457], [7.940323, 6.832996, 13.498294], [7.937178, 4.267615, 12.601157], [10.16582, 5.552866, 11.690782], [7.939227, 6.837535, 10.764262], [7.939704, 4.263492, 9.853887], [10.164723, 5.557404, 8.95675], [7.941232, 6.834237, 8.026587], [7.934716, 4.272176, 7.101516], [10.167233, 5.552505, 6.379689]]}}, {"cell": "Σ3(111) tilt boundary with one Br", "site": "in place of one Mo, 0.1 Å from site 3, 14 neighbours at 2.79–3.40 Å and the next at 4.38", "energy_from_the_grain_eV": -1.476, "k_mesh": [5, 5, 2], "energy_eV": -474694.5001093799, "stress_GPa": [[1.4423, 0.01, 0.0264], [0.01, 1.4119, -0.0079], [0.0264, -0.0079, -0.2389]], "total_site_moment_bohr_magnetons": 0.0, "start_made_by": "relaxation in the learned potential PET-OMat", "start_angstrom": {"symbols": ["Mo", "Mo", "Mo", "Mo", "Mo", "Mo", "Mo", "Mo", "Mo", "Mo", "Mo", "Mo", "Mo", "Mo", "Mo", "Mo", "Mo", "Mo", "Mo", "Mo", "Mo", "Mo", "Mo", "Mo", "Mo", "Mo", "Mo", "Mo", "Mo", "Mo", "Mo", "Mo", "Mo", "Mo", "Mo", "Mo", "Mo", "Mo", "Mo", "Mo", "Mo", "Mo", "Mo", "Mo", "Mo", "Mo", "Mo", "Mo", "Br", "Mo", "Mo", "Mo", "Mo", "Mo", "Mo", "Mo", "Mo", "Mo", "Mo", "Mo", "Mo", "Mo", "Mo", "Mo", "Mo", "Mo", "Mo", "Mo", "Mo", "Mo", "Mo", "Mo", "Mo", "Mo", "Mo", "Mo", "Mo", "Mo", "Mo", "Mo", "Mo", "Mo", "Mo", "Mo", "Mo", "Mo", "Mo", "Mo", "Mo", "Mo", "Mo", "Mo", "Mo", "Mo", "Mo", "Mo"], "cell": [[8.912657, 0.0, 0.0], [4.456328, 7.718587, 0.0], [-1.931076, 0.771859, 22.430559]], "positions": [[-0.901563, 1.524764, 17.301835], [1.43585, 2.701914, 18.553522], [3.655356, 4.041795, 19.266174], [-0.791519, 1.416654, 20.182476], [1.412503, 2.720711, 21.098684], [3.657417, 3.992821, 22.010888], [1.132902, 0.64929, 0.479417], [3.363996, 1.932664, 1.383508], [5.584463, 3.224336, 2.311142], [1.133351, 0.646187, 3.253015], [3.353289, 1.943674, 3.956686], [5.638519, 3.111498, 5.160591], [1.187491, 3.021541, 16.078288], [5.659209, 8.13314, 15.315387], [3.446404, 1.727889, 14.391953], [1.216219, 3.002719, 13.495467], [5.686476, 8.146255, 12.588549], [3.459333, 1.711397, 11.699155], [1.233145, 2.995209, 10.76384], [1.238581, 0.421769, 9.85156], [3.46035, 1.713288, 8.952217], [1.236722, 2.98834, 8.02686], [1.232912, 0.42478, 7.10374], [3.465672, 1.704247, 6.387359], [1.366505, 5.446786, 17.302728], [3.650982, 6.578903, 18.509616], [5.858744, 7.837356, 19.258612], [1.438761, 5.274455, 20.183428], [3.653795, 6.575309, 21.09938], [5.886593, 7.854643, 22.012527], [3.363037, 4.511283, 0.479986], [5.591432, 5.791867, 1.382737], [7.816997, 7.091091, 2.309888], [3.362064, 4.507002, 3.253234], [5.583692, 5.802353, 3.956967], [7.86597, 6.968931, 5.160964], [3.465118, 6.848948, 16.080473], [3.455033, 4.309146, 15.308075], [5.684486, 5.579749, 14.414108], [3.4629, 6.852137, 13.492414], [3.457908, 4.288305, 12.587656], [5.686486, 5.572082, 11.685254], [3.461531, 6.854777, 10.759671], [3.463004, 4.27483, 9.851786], [5.688563, 5.571877, 8.956034], [3.466069, 6.84705, 8.027696], [3.461504, 4.284443, 7.103742], [5.69293, 5.563946, 6.386221], [3.614258, 1.58681, 17.311942], [5.9061, 2.718739, 18.539654], [8.108741, 4.009474, 19.179111], [3.667924, 1.40588, 20.19971], [5.897011, 2.722925, 21.10224], [8.114488, 3.994766, 22.004124], [5.588448, 0.651411, 0.465449], [7.818851, 1.932939, 1.381334], [10.040619, 3.230047, 2.308796], [5.590306, 0.646733, 3.263618], [7.814203, 1.943965, 3.956763], [10.095204, 3.110089, 5.162133], [5.698693, 3.008862, 16.048281], [10.179652, 8.121147, 15.307549], [7.909833, 1.71073, 14.412868], [5.704328, 3.00291, 13.491153], [10.141201, 8.146639, 12.590922], [7.91573, 1.708144, 11.683293], [5.690335, 2.99489, 10.76174], [5.687904, 0.421485, 9.850522], [7.917482, 1.71268, 8.955917], [5.69508, 2.988959, 8.027385], [5.689989, 0.424467, 7.104452], [7.920505, 1.70378, 6.385813], [5.749964, 5.442893, 17.303696], [8.111973, 6.519426, 18.516921], [10.359748, 7.841428, 19.268004], [5.881548, 5.279693, 20.184013], [8.10898, 6.554659, 21.0991], [10.343012, 7.853326, 22.013939], [7.813378, 4.512457, 0.481479], [10.047444, 5.792567, 1.379994], [12.264476, 7.091138, 2.310058], [7.817758, 4.506814, 3.252731], [10.03984, 5.800163, 3.956944], [12.323698, 6.969011, 5.161409], [7.91039, 6.866211, 16.039673], [7.925959, 4.276032, 15.396151], [10.140733, 5.58377, 14.413148], [7.91596, 6.837786, 13.494669], [7.915272, 4.286926, 12.598798], [10.145665, 5.572672, 11.684406], [7.918279, 6.854198, 10.760301], [7.919953, 4.278472, 9.85219], [10.145712, 5.571222, 8.956016], [7.922102, 6.845878, 8.027783], [7.917712, 4.283943, 7.102808], [10.149595, 5.563888, 6.386394]]}, "relaxed_by_dft_angstrom": {"symbols": ["Mo", "Mo", "Mo", "Mo", "Mo", "Mo", "Mo", "Mo", "Mo", "Mo", "Mo", "Mo", "Mo", "Mo", "Mo", "Mo", "Mo", "Mo", "Mo", "Mo", "Mo", "Mo", "Mo", "Mo", "Mo", "Mo", "Mo", "Mo", "Mo", "Mo", "Mo", "Mo", "Mo", "Mo", "Mo", "Mo", "Mo", "Mo", "Mo", "Mo", "Mo", "Mo", "Mo", "Mo", "Mo", "Mo", "Mo", "Mo", "Br", "Mo", "Mo", "Mo", "Mo", "Mo", "Mo", "Mo", "Mo", "Mo", "Mo", "Mo", "Mo", "Mo", "Mo", "Mo", "Mo", "Mo", "Mo", "Mo", "Mo", "Mo", "Mo", "Mo", "Mo", "Mo", "Mo", "Mo", "Mo", "Mo", "Mo", "Mo", "Mo", "Mo", "Mo", "Mo", "Mo", "Mo", "Mo", "Mo", "Mo", "Mo", "Mo", "Mo", "Mo", "Mo", "Mo", "Mo"], "cell": [[8.912657, 0.0, 0.0], [4.456328, 7.718587, 0.0], [-1.931076, 0.771859, 22.430559]], "positions": [[-0.898428, 1.50272, 17.296873], [1.415033, 2.72669, 18.571849], [3.649887, 4.041249, 19.30348], [-0.801578, 1.425881, 20.18494], [1.403005, 2.729431, 21.114352], [3.651546, 4.00012, 22.012565], [1.126822, 0.654572, 0.495659], [3.361523, 1.936028, 1.392532], [5.581522, 3.222151, 2.320094], [1.130089, 0.645943, 3.260505], [3.34889, 1.947818, 3.962283], [5.637945, 3.115213, 5.164272], [1.185697, 3.009318, 16.074179], [5.659226, 8.123451, 15.287955], [3.452339, 1.719434, 14.417781], [1.218913, 2.995852, 13.476324], [5.693069, 8.138859, 12.588216], [3.463446, 1.705798, 11.688582], [1.234746, 2.991113, 10.757463], [1.242975, 0.418676, 9.845502], [3.461131, 1.710401, 8.949766], [1.235613, 2.98731, 8.019136], [1.231878, 0.424644, 7.09585], [3.469574, 1.701613, 6.386756], [1.386615, 5.457727, 17.303436], [3.641139, 6.586165, 18.520124], [5.857441, 7.841498, 19.295884], [1.427368, 5.287104, 20.190897], [3.648796, 6.580808, 21.117229], [5.880332, 7.86251, 22.013465], [3.357747, 4.519701, 0.497102], [5.58661, 5.798008, 1.378851], [7.817981, 7.09868, 2.320276], [3.360304, 4.509807, 3.259278], [5.586232, 5.799863, 3.960931], [7.863351, 6.96951, 5.163711], [3.47069, 6.837081, 16.072978], [3.458683, 4.310235, 15.281717], [5.691968, 5.567521, 14.407295], [3.466933, 6.846559, 13.476818], [3.463316, 4.27797, 12.588457], [5.690743, 5.564765, 11.673489], [3.464344, 6.849754, 10.763697], [3.464902, 4.268745, 9.844339], [5.688834, 5.568963, 8.950755], [3.465995, 6.846339, 8.026298], [3.460218, 4.284044, 7.097007], [5.691295, 5.565228, 6.385692], [3.629134, 1.617694, 17.249279], [5.902866, 2.744273, 18.551333], [8.106319, 4.015708, 19.184677], [3.660613, 1.411805, 20.179744], [5.896472, 2.732985, 21.119394], [8.108434, 4.00229, 22.014867], [5.584035, 0.65869, 0.472967], [7.813503, 1.937149, 1.389958], [10.039531, 3.232241, 2.312394], [5.587825, 0.646724, 3.282482], [7.818649, 1.949055, 3.961982], [10.094189, 3.113407, 5.158867], [5.731062, 2.998254, 16.033655], [10.186749, 8.11187, 15.284291], [7.918341, 1.705744, 14.401724], [5.714297, 2.996844, 13.472324], [10.144373, 8.13975, 12.589632], [7.920365, 1.701496, 11.669116], [5.692599, 2.991247, 10.753385], [5.686495, 0.419195, 9.846061], [7.919752, 1.708276, 8.952861], [5.696099, 2.989018, 8.022929], [5.689481, 0.423335, 7.101016], [7.91633, 1.700026, 6.385758], [5.732377, 5.456912, 17.309464], [8.097397, 6.524811, 18.521391], [10.352077, 7.845461, 19.30126], [5.878936, 5.287075, 20.191174], [8.102426, 6.555296, 21.116492], [10.33781, 7.8616, 22.013414], [7.808691, 4.519559, 0.499741], [10.043297, 5.799089, 1.387844], [12.259131, 7.09749, 2.322901], [7.814396, 4.508888, 3.256786], [10.038425, 5.795436, 3.963169], [12.326456, 6.967757, 5.165463], [7.926817, 6.833445, 16.02127], [7.936676, 4.268833, 15.392485], [10.147726, 5.567422, 14.401594], [7.92228, 6.827177, 13.477892], [7.919693, 4.278203, 12.587447], [10.149889, 5.564772, 11.671816], [7.919903, 6.849996, 10.751804], [7.921403, 4.275577, 9.847075], [10.148345, 5.567341, 8.953158], [7.921308, 6.843681, 8.024002], [7.91743, 4.282886, 7.097529], [10.150115, 5.568541, 6.388401]]}}, {"cell": "Σ3(111) tilt boundary with one Br", "site": "in place of one Mo, 0.5 Å from site 2, 3 neighbours at 2.55 Å and the next at 2.91", "energy_from_the_grain_eV": -1.392, "k_mesh": [5, 5, 2], "energy_eV": -474694.4277701878, "stress_GPa": [[1.7137, -0.0008, 0.1611], [-0.0008, 1.7314, -0.3335], [0.1611, -0.3335, 0.1928]], "total_site_moment_bohr_magnetons": 0.0, "start_made_by": "relaxation in the learned potential PET-OMat", "start_angstrom": {"symbols": ["Mo", "Mo", "Mo", "Mo", "Mo", "Mo", "Mo", "Mo", "Mo", "Mo", "Mo", "Mo", "Mo", "Mo", "Mo", "Mo", "Mo", "Mo", "Mo", "Mo", "Mo", "Mo", "Mo", "Mo", "Mo", "Mo", "Mo", "Mo", "Mo", "Mo", "Mo", "Mo", "Mo", "Mo", "Mo", "Mo", "Mo", "Mo", "Mo", "Mo", "Mo", "Mo", "Mo", "Mo", "Mo", "Mo", "Mo", "Mo", "Mo", "Mo", "Mo", "Mo", "Mo", "Mo", "Mo", "Mo", "Mo", "Mo", "Mo", "Mo", "Mo", "Mo", "Mo", "Mo", "Mo", "Mo", "Mo", "Mo", "Mo", "Mo", "Mo", "Mo", "Mo", "Mo", "Mo", "Mo", "Mo", "Mo", "Mo", "Mo", "Mo", "Br", "Mo", "Mo", "Mo", "Mo", "Mo", "Mo", "Mo", "Mo", "Mo", "Mo", "Mo", "Mo", "Mo", "Mo"], "cell": [[8.912657, 0.0, 0.0], [4.456328, 7.718587, 0.0], [-1.931076, 0.771859, 22.430559]], "positions": [[-0.897484, 1.565296, 17.297687], [1.414064, 2.717215, 18.502947], [3.636686, 4.011065, 19.20822], [-0.815726, 1.424267, 20.151527], [1.410383, 2.720711, 21.08535], [3.636445, 3.996097, 21.992731], [1.107776, 0.650221, 0.441578], [3.351999, 1.933135, 1.382254], [5.53169, 3.208675, 2.268511], [1.10827, 0.641865, 3.242335], [3.35839, 1.917355, 3.959942], [5.561587, 3.067728, 5.199773], [1.246204, 2.990677, 16.076466], [5.707396, 8.129824, 15.356905], [3.471113, 1.709244, 14.431421], [1.247657, 2.985966, 13.501178], [5.700311, 8.139159, 12.605625], [3.472498, 1.706588, 11.698224], [1.244443, 2.992073, 10.771075], [1.242976, 0.41657, 9.86036], [3.470167, 1.712507, 8.969169], [1.241645, 2.990803, 8.044265], [1.233385, 0.42744, 7.126725], [3.470083, 1.717925, 6.393729], [1.329967, 5.422721, 17.296997], [3.651626, 6.571703, 18.500997], [5.865961, 7.8726, 19.207687], [1.416466, 5.29001, 20.150995], [3.634821, 6.582294, 21.068405], [5.871362, 7.867205, 21.991277], [3.346685, 4.525192, 0.441707], [5.569938, 5.798679, 1.332445], [7.799486, 7.129558, 2.261644], [3.350397, 4.507932, 3.242722], [5.578195, 5.792423, 3.90891], [7.865588, 7.038977, 5.186144], [3.472161, 6.850797, 16.075999], [3.479396, 4.27095, 15.356325], [5.699696, 5.568637, 14.432498], [3.475975, 6.84585, 13.500405], [3.472951, 4.281107, 12.606116], [5.701362, 5.565952, 11.696561], [3.473304, 6.851836, 10.769249], [3.473655, 4.281046, 9.863107], [5.698409, 5.572879, 8.965071], [3.472762, 6.851722, 8.022701], [3.466384, 4.296465, 7.136115], [5.677788, 5.574756, 6.381066], [3.557917, 1.565097, 17.298151], [5.870342, 2.72725, 18.501228], [8.095599, 4.010815, 19.209303], [3.648604, 1.424093, 20.151145], [5.866414, 2.718385, 21.069114], [8.106575, 3.996176, 21.992872], [5.586405, 0.64955, 0.441892], [7.807423, 1.937427, 1.340588], [10.076657, 3.203362, 2.272091], [5.602088, 0.635917, 3.241208], [7.808969, 1.984534, 3.911605], [10.182337, 3.061081, 5.206183], [5.70206, 2.988873, 16.074165], [10.164025, 8.130219, 15.35568], [7.928559, 1.709118, 14.431719], [5.704577, 2.985961, 13.500294], [10.15752, 8.139477, 12.604639], [7.9288, 1.707259, 11.694149], [5.702802, 2.991519, 10.769913], [5.704258, 0.416385, 9.858767], [7.926779, 1.710775, 8.957246], [5.707655, 2.989986, 8.040955], [5.701951, 0.426274, 7.124589], [7.929693, 1.697409, 6.345054], [5.787966, 5.422072, 17.294918], [8.088925, 6.571405, 18.500652], [10.322117, 7.871208, 19.196526], [5.87301, 5.285024, 20.183867], [8.097274, 6.581796, 21.067942], [10.326516, 7.86079, 22.001475], [7.803085, 4.51516, 0.424895], [10.039703, 5.795539, 1.335097], [12.255631, 7.093396, 2.323378], [7.795433, 4.53578, 3.764566], [10.016685, 5.779144, 3.906807], [12.319179, 6.976376, 5.15688], [7.932538, 6.851164, 16.074709], [7.935818, 4.270756, 15.356519], [10.156226, 5.5678, 14.431416], [7.932592, 6.845517, 13.500528], [7.928588, 4.280612, 12.60657], [10.156364, 5.565847, 11.69583], [7.930355, 6.851022, 10.769428], [7.930162, 4.278173, 9.859157], [10.155037, 5.573099, 8.960945], [7.930918, 6.846556, 8.03483], [7.92655, 4.287403, 7.147332], [10.172265, 5.570892, 6.360926]]}, "relaxed_by_dft_angstrom": {"symbols": ["Mo", "Mo", "Mo", "Mo", "Mo", "Mo", "Mo", "Mo", "Mo", "Mo", "Mo", "Mo", "Mo", "Mo", "Mo", "Mo", "Mo", "Mo", "Mo", "Mo", "Mo", "Mo", "Mo", "Mo", "Mo", "Mo", "Mo", "Mo", "Mo", "Mo", "Mo", "Mo", "Mo", "Mo", "Mo", "Mo", "Mo", "Mo", "Mo", "Mo", "Mo", "Mo", "Mo", "Mo", "Mo", "Mo", "Mo", "Mo", "Mo", "Mo", "Mo", "Mo", "Mo", "Mo", "Mo", "Mo", "Mo", "Mo", "Mo", "Mo", "Mo", "Mo", "Mo", "Mo", "Mo", "Mo", "Mo", "Mo", "Mo", "Mo", "Mo", "Mo", "Mo", "Mo", "Mo", "Mo", "Mo", "Mo", "Mo", "Mo", "Mo", "Br", "Mo", "Mo", "Mo", "Mo", "Mo", "Mo", "Mo", "Mo", "Mo", "Mo", "Mo", "Mo", "Mo", "Mo"], "cell": [[8.912657, 0.0, 0.0], [4.456328, 7.718587, 0.0], [-1.931076, 0.771859, 22.430559]], "positions": [[-0.898476, 1.564948, 17.292694], [1.415478, 2.70658, 18.499276], [3.636905, 3.998293, 19.206424], [-0.813951, 1.411155, 20.14102], [1.415566, 2.706877, 21.085606], [3.638113, 3.97922, 21.97737], [1.107051, 0.629563, 0.443573], [3.355172, 1.919493, 1.368532], [5.519068, 3.170117, 2.264398], [1.124567, 0.620892, 3.229318], [3.365904, 1.904066, 3.980923], [5.574361, 3.080413, 5.189436], [1.245492, 2.997543, 16.075132], [5.7055, 8.136712, 15.357403], [3.46644, 1.719722, 14.430113], [1.244635, 2.995956, 13.502923], [5.695074, 8.149204, 12.610708], [3.467824, 1.719328, 11.699184], [1.237926, 3.007213, 10.778283], [1.235409, 0.433099, 9.863731], [3.463572, 1.728131, 8.989498], [1.230825, 3.013988, 8.03802], [1.2345, 0.445998, 7.147165], [3.466263, 1.729514, 6.412673], [1.329431, 5.42548, 17.289821], [3.656189, 6.5609, 18.494259], [5.869664, 7.865696, 19.207382], [1.419988, 5.281348, 20.139755], [3.638031, 6.568862, 21.064792], [5.876777, 7.854629, 21.976657], [3.352087, 4.516618, 0.445463], [5.581467, 5.780302, 1.325424], [7.81112, 7.143423, 2.259481], [3.360337, 4.488661, 3.228106], [5.60438, 5.759242, 3.906497], [7.864243, 7.032338, 5.186777], [3.465253, 6.86004, 16.074005], [3.479239, 4.278034, 15.356591], [5.696246, 5.577862, 14.437997], [3.473103, 6.855348, 13.49887], [3.469552, 4.293788, 12.6103], [5.697661, 5.577859, 11.695947], [3.467274, 6.866316, 10.773461], [3.466921, 4.29828, 9.864844], [5.690178, 5.589099, 8.97378], [3.464601, 6.872005, 8.015636], [3.461838, 4.306354, 7.154335], [5.674807, 5.598398, 6.378707], [3.557382, 1.565879, 17.292601], [5.873082, 2.722318, 18.497467], [8.101713, 3.998582, 19.208896], [3.653688, 1.411029, 20.140421], [5.871463, 2.705663, 21.066654], [8.116161, 3.9789, 21.977697], [5.599627, 0.628196, 0.441589], [7.812606, 1.93047, 1.330527], [10.099133, 3.172163, 2.271381], [5.598758, 0.619099, 3.229088], [7.81918, 1.944727, 3.897335], [10.168566, 3.071151, 5.195091], [5.698537, 2.989651, 16.071661], [10.161438, 8.138878, 15.349181], [7.927314, 1.719488, 14.434334], [5.701208, 2.996232, 13.500203], [10.154123, 8.150086, 12.610615], [7.924585, 1.721143, 11.694948], [5.697286, 3.006148, 10.777444], [5.698695, 0.433025, 9.861567], [7.921448, 1.722974, 8.967327], [5.703897, 3.01387, 8.038385], [5.690351, 0.445387, 7.145498], [7.920952, 1.726456, 6.346469], [5.788747, 5.419983, 17.3082], [8.086618, 6.558873, 18.493764], [10.325186, 7.859829, 19.192985], [5.875408, 5.27378, 20.18611], [8.102713, 6.5678, 21.065239], [10.332207, 7.845481, 21.996343], [7.808658, 4.499273, 0.430771], [10.036874, 5.776358, 1.327556], [12.265842, 7.069122, 2.350496], [7.811622, 4.490921, 3.769119], [10.024427, 5.752875, 3.899198], [12.32135, 6.974232, 5.164578], [7.934943, 6.86195, 16.070723], [7.931763, 4.278502, 15.357546], [10.153598, 5.574703, 14.433628], [7.928848, 6.855003, 13.50022], [7.92317, 4.292172, 12.612064], [10.150919, 5.577434, 11.695627], [7.924897, 6.865429, 10.777917], [7.924929, 4.293102, 9.854958], [10.152068, 5.588867, 8.970293], [7.92361, 6.860927, 8.039476], [7.916414, 4.306787, 7.16491], [10.157631, 5.593345, 6.360492]]}}, {"cell": "Σ3(111) tilt boundary with one Br", "site": "in place of one Mo, 0.4 Å from site 1, with like sites only 2.45 Å apart, 9 neighbours at 2.43–3.01 Å and the next at 3.37", "energy_from_the_grain_eV": -1.385, "k_mesh": [5, 5, 2], "energy_eV": -474694.4286735857, "stress_GPa": [[1.4942, 0.1724, -0.1778], [0.1724, 1.7076, 0.0727], [-0.1778, 0.0727, 1.0918]], "total_site_moment_bohr_magnetons": 0.0, "start_made_by": "relaxation in the learned potential PET-OMat", "start_angstrom": {"symbols": ["Mo", "Mo", "Mo", "Mo", "Mo", "Mo", "Mo", "Mo", "Mo", "Mo", "Mo", "Mo", "Mo", "Mo", "Mo", "Mo", "Mo", "Mo", "Mo", "Mo", "Mo", "Mo", "Mo", "Mo", "Mo", "Mo", "Mo", "Mo", "Mo", "Mo", "Mo", "Mo", "Mo", "Mo", "Mo", "Mo", "Br", "Mo", "Mo", "Mo", "Mo", "Mo", "Mo", "Mo", "Mo", "Mo", "Mo", "Mo", "Mo", "Mo", "Mo", "Mo", "Mo", "Mo", "Mo", "Mo", "Mo", "Mo", "Mo", "Mo", "Mo", "Mo", "Mo", "Mo", "Mo", "Mo", "Mo", "Mo", "Mo", "Mo", "Mo", "Mo", "Mo", "Mo", "Mo", "Mo", "Mo", "Mo", "Mo", "Mo", "Mo", "Mo", "Mo", "Mo", "Mo", "Mo", "Mo", "Mo", "Mo", "Mo", "Mo", "Mo", "Mo", "Mo", "Mo", "Mo"], "cell": [[8.912657, 0.0, 0.0], [4.456328, 7.718587, 0.0], [-1.931076, 0.771859, 22.430559]], "positions": [[-0.887252, 1.60446, 17.332888], [1.483124, 2.763662, 18.505213], [3.725612, 4.056026, 19.188939], [-0.721338, 1.448218, 20.154793], [1.496664, 2.757178, 21.082968], [3.72874, 4.038377, 21.991784], [1.204617, 0.689372, 0.458976], [3.435839, 1.972554, 1.370719], [5.658457, 3.269134, 2.298682], [1.207121, 0.683906, 3.243188], [3.429087, 1.979483, 3.953251], [5.642179, 3.115205, 5.158727], [1.180633, 2.956963, 16.079382], [5.644839, 8.095096, 15.387036], [3.363107, 1.696342, 14.430471], [1.181976, 2.952294, 13.495385], [5.625492, 8.100644, 12.621141], [3.39946, 1.675298, 11.698164], [1.171807, 2.960351, 10.773679], [1.173364, 0.383708, 9.863243], [3.399508, 1.680726, 8.962119], [1.174504, 2.956161, 8.033383], [1.172845, 0.395234, 7.106712], [3.402083, 1.676161, 6.384814], [1.309906, 5.408196, 17.333569], [3.79638, 6.573842, 18.429062], [5.944991, 7.898485, 19.190088], [1.518802, 5.328035, 20.154775], [3.732698, 6.611743, 21.069844], [5.95669, 7.897626, 21.99178], [3.436406, 4.554592, 0.459027], [5.662545, 5.83249, 1.369072], [7.886653, 7.128662, 2.298467], [3.434953, 4.542836, 3.243222], [5.657262, 5.838726, 3.951475], [7.870629, 6.974757, 5.158491], [3.186589, 6.940011, 16.117168], [3.41608, 4.232761, 15.387843], [5.659774, 5.516849, 14.437027], [3.411077, 6.810154, 13.571048], [3.404639, 4.253191, 12.620607], [5.620076, 5.53871, 11.700217], [3.40074, 6.819079, 10.785121], [3.403221, 4.245992, 9.862945], [5.624717, 5.541731, 8.965686], [3.403902, 6.814875, 8.026989], [3.401005, 4.254451, 7.106481], [5.631217, 5.535038, 6.384195], [3.56354, 1.571153, 17.323421], [5.961272, 2.747136, 18.502728], [8.173485, 4.050936, 19.225711], [3.72771, 1.46635, 20.154977], [5.949756, 2.759276, 21.087275], [8.190083, 4.035844, 21.995314], [5.661268, 0.69325, 0.464935], [7.891012, 1.972303, 1.370598], [10.115919, 3.268638, 2.298441], [5.663863, 0.683373, 3.244401], [7.885236, 1.979712, 3.954367], [10.098586, 3.115056, 5.158159], [5.618531, 2.942549, 16.070947], [10.069556, 8.112926, 15.315839], [7.869086, 1.732594, 14.400488], [5.631189, 2.960429, 13.493542], [10.075314, 8.112888, 12.609997], [7.857517, 1.66518, 11.693993], [5.631644, 2.961275, 10.771128], [5.63145, 0.384829, 9.858942], [7.857787, 1.675822, 8.965516], [5.631748, 2.95707, 8.033048], [5.628475, 0.395466, 7.108473], [7.85841, 1.676778, 6.385783], [5.927203, 5.350443, 17.366414], [8.193353, 6.613765, 18.502956], [10.419111, 7.89967, 19.235874], [5.96325, 5.321349, 20.176572], [8.178115, 6.618755, 21.087867], [10.417567, 7.895298, 21.988148], [7.887282, 4.553743, 0.464524], [10.120049, 5.833215, 1.370786], [12.343791, 7.127988, 2.299027], [7.891957, 4.542681, 3.244298], [10.113049, 5.838718, 3.954606], [12.326565, 6.974885, 5.157382], [7.867287, 6.838989, 16.071576], [7.872995, 4.234471, 15.378458], [10.041217, 5.496084, 14.400592], [7.855629, 6.813287, 13.493467], [7.852981, 4.24981, 12.619345], [10.093449, 5.537857, 11.693677], [7.857378, 6.816388, 10.771296], [7.858369, 4.244839, 9.864034], [10.089119, 5.540808, 8.965573], [7.858806, 6.814407, 8.033011], [7.856818, 4.254684, 7.107727], [10.086012, 5.534857, 6.385826]]}, "relaxed_by_dft_angstrom": {"symbols": ["Mo", "Mo", "Mo", "Mo", "Mo", "Mo", "Mo", "Mo", "Mo", "Mo", "Mo", "Mo", "Mo", "Mo", "Mo", "Mo", "Mo", "Mo", "Mo", "Mo", "Mo", "Mo", "Mo", "Mo", "Mo", "Mo", "Mo", "Mo", "Mo", "Mo", "Mo", "Mo", "Mo", "Mo", "Mo", "Mo", "Br", "Mo", "Mo", "Mo", "Mo", "Mo", "Mo", "Mo", "Mo", "Mo", "Mo", "Mo", "Mo", "Mo", "Mo", "Mo", "Mo", "Mo", "Mo", "Mo", "Mo", "Mo", "Mo", "Mo", "Mo", "Mo", "Mo", "Mo", "Mo", "Mo", "Mo", "Mo", "Mo", "Mo", "Mo", "Mo", "Mo", "Mo", "Mo", "Mo", "Mo", "Mo", "Mo", "Mo", "Mo", "Mo", "Mo", "Mo", "Mo", "Mo", "Mo", "Mo", "Mo", "Mo", "Mo", "Mo", "Mo", "Mo", "Mo", "Mo"], "cell": [[8.912657, 0.0, 0.0], [4.456328, 7.718587, 0.0], [-1.931076, 0.771859, 22.430559]], "positions": [[-0.902816, 1.596108, 17.339433], [1.496246, 2.75417, 18.514734], [3.742735, 4.028686, 19.187545], [-0.69864, 1.424922, 20.146883], [1.51449, 2.746439, 21.092923], [3.747533, 4.033253, 21.992113], [1.218997, 0.683325, 0.466018], [3.445318, 1.966181, 1.372651], [5.672157, 3.264928, 2.304255], [1.214154, 0.676692, 3.243094], [3.444073, 1.973214, 3.959509], [5.64505, 3.112381, 5.160248], [1.171657, 2.96094, 16.095158], [5.617647, 8.101738, 15.382775], [3.339028, 1.709112, 14.423516], [1.16676, 2.96351, 13.49305], [5.61416, 8.111953, 12.621693], [3.387344, 1.681529, 11.697481], [1.162987, 2.965031, 10.770285], [1.163903, 0.389926, 9.858987], [3.392917, 1.685825, 8.968127], [1.162974, 2.960383, 8.028301], [1.16901, 0.398855, 7.106458], [3.395571, 1.677846, 6.389871], [1.303216, 5.420867, 17.340329], [3.821617, 6.561139, 18.396739], [5.973892, 7.892129, 19.188372], [1.551076, 5.322031, 20.146748], [3.756226, 6.597108, 21.07295], [5.973726, 7.888195, 21.99312], [3.451944, 4.550084, 0.466408], [5.671731, 5.826287, 1.367785], [7.899932, 7.124424, 2.304206], [3.44267, 4.536554, 3.24425], [5.674271, 5.832246, 3.952869], [7.872911, 6.975292, 5.15952], [3.10444, 6.971725, 16.111484], [3.402366, 4.2609, 15.383843], [5.649596, 5.52352, 14.438943], [3.394358, 6.825323, 13.513057], [3.388845, 4.256628, 12.622999], [5.614385, 5.54097, 11.692624], [3.388488, 6.824567, 10.783543], [3.391767, 4.249193, 9.858721], [5.616205, 5.547638, 8.967657], [3.395206, 6.817606, 8.024428], [3.397488, 4.258268, 7.105305], [5.624635, 5.535829, 6.381834], [3.568523, 1.568277, 17.306731], [5.985355, 2.727632, 18.508422], [8.194483, 4.034167, 19.246591], [3.748571, 1.456035, 20.161695], [5.96246, 2.752536, 21.102022], [8.208923, 4.02747, 21.992017], [5.675626, 0.687691, 0.471745], [7.903868, 1.964967, 1.36878], [10.130661, 3.263246, 2.306031], [5.671564, 0.677011, 3.240776], [7.899867, 1.974514, 3.956049], [10.101404, 3.114726, 5.157774], [5.599815, 2.95977, 16.077892], [10.006625, 8.153361, 15.268173], [7.862772, 1.728676, 14.418169], [5.623229, 2.977805, 13.487715], [10.053571, 8.124903, 12.601465], [7.844239, 1.676245, 11.686922], [5.619612, 2.968722, 10.770307], [5.62025, 0.390011, 9.849751], [7.850644, 1.680124, 8.970052], [5.623652, 2.962008, 8.029734], [5.625166, 0.398888, 7.111726], [7.850216, 1.677892, 6.385413], [5.932105, 5.347684, 17.372547], [8.22087, 6.602434, 18.508475], [10.428999, 7.889435, 19.264953], [5.978026, 5.314211, 20.170986], [8.188854, 6.608721, 21.101973], [10.439497, 7.885722, 21.986043], [7.903327, 4.547893, 0.473612], [10.132892, 5.824409, 1.36889], [12.358535, 7.122666, 2.308154], [7.901514, 4.53395, 3.239589], [10.126051, 5.833387, 3.955433], [12.329197, 6.973836, 5.16872], [7.841825, 6.844675, 16.077706], [7.864329, 4.243788, 15.371544], [10.038199, 5.502507, 14.415528], [7.838999, 6.815984, 13.487026], [7.847447, 4.251815, 12.623512], [10.076819, 5.543049, 11.686157], [7.844263, 6.821138, 10.77037], [7.847971, 4.248928, 9.861106], [10.082382, 5.54627, 8.968582], [7.848843, 6.815912, 8.029735], [7.852619, 4.259377, 7.10688], [10.07831, 5.537274, 6.384598]]}}, {"cell": "clean Σ5(310) tilt boundary", "k_mesh": [4, 3, 2], "energy_eV": -536478.7036538422, "stress_GPa": [[3.341, 0.0, -0.0], [0.0, 1.9473, -0.0], [-0.0, -0.0, 0.4191]], "total_site_moment_bohr_magnetons": 0.0, "start_made_by": "relaxation in the learned potential PET-OMat", "start_angstrom": {"symbols": ["Mo", "Mo", "Mo", "Mo", "Mo", "Mo", "Mo", "Mo", "Mo", "Mo", "Mo", "Mo", "Mo", "Mo", "Mo", "Mo", "Mo", "Mo", "Mo", "Mo", "Mo", "Mo", "Mo", "Mo", "Mo", "Mo", "Mo", "Mo", "Mo", "Mo", "Mo", "Mo", "Mo", "Mo", "Mo", "Mo", "Mo", "Mo", "Mo", "Mo", "Mo", "Mo", "Mo", "Mo", "Mo", "Mo", "Mo", "Mo", "Mo", "Mo", "Mo", "Mo", "Mo", "Mo", "Mo", "Mo", "Mo", "Mo", "Mo", "Mo", "Mo", "Mo", "Mo", "Mo", "Mo", "Mo", "Mo", "Mo", "Mo", "Mo", "Mo", "Mo", "Mo", "Mo", "Mo", "Mo", "Mo", "Mo", "Mo", "Mo", "Mo", "Mo", "Mo", "Mo", "Mo", "Mo", "Mo", "Mo", "Mo", "Mo", "Mo", "Mo", "Mo", "Mo", "Mo", "Mo", "Mo", "Mo", "Mo", "Mo", "Mo", "Mo", "Mo", "Mo", "Mo", "Mo", "Mo", "Mo"], "cell": [[9.4533, 0.0, 0.0], [0.0, 9.964653, 0.0], [0.0, 0.0, 18.447028]], "positions": [[1.595761, 3.231498, 14.533209], [3.253524, 1.236072, 15.439747], [3.229547, 4.246029, 16.446156], [1.664673, 2.236497, 17.459469], [0.089123, 0.262707, 18.42249], [3.229547, 3.235501, 0.988775], [1.677974, 1.263132, 1.995184], [1.595761, 4.250032, 2.901722], [3.5426, 2.213315, 4.105708], [1.96705, 0.285889, 13.329222], [2.338338, 3.231498, 12.125236], [0.680576, 1.236072, 11.218698], [3.855652, 4.246029, 10.212289], [2.269427, 2.236497, 9.198976], [0.693877, 0.262707, 8.235955], [3.855652, 3.235501, 7.222642], [2.256126, 1.263132, 6.216233], [2.338338, 4.250032, 5.309695], [3.171311, 8.213825, 14.533209], [4.829074, 6.218399, 15.439747], [4.805097, 9.228356, 16.446156], [3.240223, 7.218823, 17.459469], [1.664673, 5.245033, 18.42249], [4.805097, 8.217828, 0.988775], [3.253524, 6.245458, 1.995184], [3.171311, 9.232358, 2.901722], [5.11815, 7.195641, 4.105708], [3.5426, 5.268216, 13.329222], [3.913888, 8.213825, 12.125236], [2.256126, 6.218399, 11.218698], [5.431202, 9.228356, 10.212289], [3.844977, 7.218823, 9.198976], [2.269427, 5.245033, 8.235955], [5.431202, 8.217828, 7.222642], [3.831676, 6.245458, 6.216233], [3.913888, 9.232358, 5.309695], [4.746861, 3.231498, 14.533209], [6.404624, 1.236072, 15.439747], [6.380647, 4.246029, 16.446156], [4.815773, 2.236497, 17.459469], [3.240223, 0.262707, 18.42249], [6.380647, 3.235501, 0.988775], [4.829074, 1.263132, 1.995184], [4.746861, 4.250032, 2.901722], [6.6937, 2.213315, 4.105708], [5.11815, 0.285889, 13.329222], [5.489438, 3.231498, 12.125236], [3.831676, 1.236072, 11.218698], [7.006752, 4.246029, 10.212289], [5.420527, 2.236497, 9.198976], [3.844977, 0.262707, 8.235955], [7.006752, 3.235501, 7.222642], [5.407226, 1.263132, 6.216233], [5.489438, 4.250032, 5.309695], [6.322411, 8.213825, 14.533209], [7.980174, 6.218399, 15.439747], [7.956197, 9.228356, 16.446156], [6.391323, 7.218823, 17.459469], [4.815773, 5.245033, 18.42249], [7.956197, 8.217828, 0.988775], [6.404624, 6.245458, 1.995184], [6.322411, 9.232358, 2.901722], [8.26925, 7.195641, 4.105708], [6.6937, 5.268216, 13.329222], [7.064988, 8.213825, 12.125236], [5.407226, 6.218399, 11.218698], [8.582302, 9.228356, 10.212289], [6.996077, 7.218823, 9.198976], [5.420527, 5.245033, 8.235955], [8.582302, 8.217828, 7.222642], [6.982776, 6.245458, 6.216233], [7.064988, 9.232358, 5.309695], [7.897961, 3.231498, 14.533209], [0.102424, 1.236072, 15.439747], [0.078447, 4.246029, 16.446156], [7.966873, 2.236497, 17.459469], [6.391323, 0.262707, 18.42249], [0.078447, 3.235501, 0.988775], [7.980174, 1.263132, 1.995184], [7.897961, 4.250032, 2.901722], [0.3915, 2.213315, 4.105708], [8.26925, 0.285889, 13.329222], [8.640538, 3.231498, 12.125236], [6.982776, 1.236072, 11.218698], [0.704552, 4.246029, 10.212289], [8.571627, 2.236497, 9.198976], [6.996077, 0.262707, 8.235955], [0.704552, 3.235501, 7.222642], [8.558326, 1.263132, 6.216233], [8.640538, 4.250032, 5.309695], [0.020211, 8.213825, 14.533209], [1.677974, 6.218399, 15.439747], [1.653997, 9.228356, 16.446156], [0.089123, 7.218823, 17.459469], [7.966873, 5.245033, 18.42249], [1.653997, 8.217828, 0.988775], [0.102424, 6.245458, 1.995184], [0.020211, 9.232358, 2.901722], [1.96705, 7.195641, 4.105708], [0.3915, 5.268216, 13.329222], [0.762788, 8.213825, 12.125236], [8.558326, 6.218399, 11.218698], [2.280102, 9.228356, 10.212289], [0.693877, 7.218823, 9.198976], [8.571627, 5.245033, 8.235955], [2.280102, 8.217828, 7.222642], [0.680576, 6.245458, 6.216233], [0.762788, 9.232358, 5.309695]]}, "relaxed_by_dft_angstrom": {"symbols": ["Mo", "Mo", "Mo", "Mo", "Mo", "Mo", "Mo", "Mo", "Mo", "Mo", "Mo", "Mo", "Mo", "Mo", "Mo", "Mo", "Mo", "Mo", "Mo", "Mo", "Mo", "Mo", "Mo", "Mo", "Mo", "Mo", "Mo", "Mo", "Mo", "Mo", "Mo", "Mo", "Mo", "Mo", "Mo", "Mo", "Mo", "Mo", "Mo", "Mo", "Mo", "Mo", "Mo", "Mo", "Mo", "Mo", "Mo", "Mo", "Mo", "Mo", "Mo", "Mo", "Mo", "Mo", "Mo", "Mo", "Mo", "Mo", "Mo", "Mo", "Mo", "Mo", "Mo", "Mo", "Mo", "Mo", "Mo", "Mo", "Mo", "Mo", "Mo", "Mo", "Mo", "Mo", "Mo", "Mo", "Mo", "Mo", "Mo", "Mo", "Mo", "Mo", "Mo", "Mo", "Mo", "Mo", "Mo", "Mo", "Mo", "Mo", "Mo", "Mo", "Mo", "Mo", "Mo", "Mo", "Mo", "Mo", "Mo", "Mo", "Mo", "Mo", "Mo", "Mo", "Mo", "Mo", "Mo", "Mo"], "cell": [[9.4533, 0.0, 0.0], [0.0, 9.964653, 0.0], [0.0, 0.0, 18.447028]], "positions": [[1.545399, 3.231397, 14.525687], [3.215386, 1.236383, 15.444027], [3.210681, 4.246553, 16.451432], [1.638104, 2.239576, 17.453276], [0.062554, 0.259628, 18.428683], [3.210681, 3.234977, 0.983498], [1.639836, 1.262821, 1.990903], [1.545399, 4.250133, 2.909244], [3.5426, 2.216938, 4.105708], [1.96705, 0.282266, 13.329222], [2.388701, 3.231397, 12.132758], [0.718713, 1.236383, 11.214417], [3.874518, 4.246553, 10.207012], [2.295996, 2.239576, 9.205169], [0.720446, 0.259628, 8.229762], [3.874518, 3.234977, 7.227918], [2.294263, 1.262821, 6.220513], [2.388701, 4.250133, 5.302173], [3.120949, 8.213724, 14.525687], [4.790936, 6.218709, 15.444027], [4.786231, 9.22888, 16.451432], [3.213654, 7.221902, 17.453276], [1.638104, 5.241955, 18.428683], [4.786231, 8.217304, 0.983498], [3.215386, 6.245147, 1.990903], [3.120949, 9.23246, 2.909244], [5.11815, 7.199264, 4.105708], [3.5426, 5.264593, 13.329222], [3.964251, 8.213724, 12.132758], [2.294263, 6.218709, 11.214417], [5.450068, 9.22888, 10.207012], [3.871546, 7.221902, 9.205169], [2.295996, 5.241955, 8.229762], [5.450068, 8.217304, 7.227918], [3.869813, 6.245147, 6.220513], [3.964251, 9.23246, 5.302173], [4.696499, 3.231397, 14.525687], [6.366486, 1.236383, 15.444027], [6.361781, 4.246553, 16.451432], [4.789204, 2.239576, 17.453276], [3.213654, 0.259628, 18.428683], [6.361781, 3.234977, 0.983498], [4.790936, 1.262821, 1.990903], [4.696499, 4.250133, 2.909244], [6.6937, 2.216938, 4.105708], [5.11815, 0.282266, 13.329222], [5.539801, 3.231397, 12.132758], [3.869813, 1.236383, 11.214417], [7.025618, 4.246553, 10.207012], [5.447096, 2.239576, 9.205169], [3.871546, 0.259628, 8.229762], [7.025618, 3.234977, 7.227918], [5.445363, 1.262821, 6.220513], [5.539801, 4.250133, 5.302173], [6.272049, 8.213724, 14.525687], [7.942036, 6.218709, 15.444027], [7.937331, 9.22888, 16.451432], [6.364754, 7.221902, 17.453276], [4.789204, 5.241955, 18.428683], [7.937331, 8.217304, 0.983498], [6.366486, 6.245147, 1.990903], [6.272049, 9.23246, 2.909244], [8.26925, 7.199264, 4.105708], [6.6937, 5.264593, 13.329222], [7.115351, 8.213724, 12.132758], [5.445363, 6.218709, 11.214417], [8.601168, 9.22888, 10.207012], [7.022646, 7.221902, 9.205169], [5.447096, 5.241955, 8.229762], [8.601168, 8.217304, 7.227918], [7.020913, 6.245147, 6.220513], [7.115351, 9.23246, 5.302173], [7.847599, 3.231397, 14.525687], [0.064286, 1.236383, 15.444027], [0.059581, 4.246553, 16.451432], [7.940304, 2.239576, 17.453276], [6.364754, 0.259628, 18.428683], [0.059581, 3.234977, 0.983498], [7.942036, 1.262821, 1.990903], [7.847599, 4.250133, 2.909244], [0.3915, 2.216938, 4.105708], [8.26925, 0.282266, 13.329222], [8.690901, 3.231397, 12.132758], [7.020913, 1.236383, 11.214417], [0.723418, 4.246553, 10.207012], [8.598196, 2.239576, 9.205169], [7.022646, 0.259628, 8.229762], [0.723418, 3.234977, 7.227918], [8.596463, 1.262821, 6.220513], [8.690901, 4.250133, 5.302173], [-0.030151, 8.213724, 14.525687], [1.639836, 6.218709, 15.444027], [1.635131, 9.22888, 16.451432], [0.062554, 7.221902, 17.453276], [7.940304, 5.241955, 18.428683], [1.635131, 8.217304, 0.983498], [0.064286, 6.245147, 1.990903], [-0.030151, 9.23246, 2.909244], [1.96705, 7.199264, 4.105708], [0.3915, 5.264593, 13.329222], [0.813151, 8.213724, 12.132758], [8.596463, 6.218709, 11.214417], [2.298968, 9.22888, 10.207012], [0.720446, 7.221902, 9.205169], [8.598196, 5.241955, 8.229762], [2.298968, 8.217304, 7.227918], [0.718713, 6.245147, 6.220513], [0.813151, 9.23246, 5.302173]]}}, {"cell": "Σ5(310) tilt boundary with one Br", "site": "in place of one Mo, 0.5 Å from site 1, 6 neighbours at 2.57–2.88 Å and the next at 3.04", "energy_from_the_grain_eV": -1.639, "k_mesh": [4, 3, 2], "energy_eV": -534301.8837572724, "stress_GPa": [[3.1276, 0.0327, -0.4647], [0.0327, 1.5915, -0.0086], [-0.4647, -0.0086, -0.2643]], "total_site_moment_bohr_magnetons": 0.0, "start_made_by": "relaxation in the learned potential PET-OMat", "start_angstrom": {"symbols": ["Mo", "Mo", "Mo", "Mo", "Mo", "Mo", "Mo", "Mo", "Mo", "Mo", "Mo", "Mo", "Mo", "Mo", "Mo", "Mo", "Mo", "Mo", "Mo", "Mo", "Mo", "Mo", "Mo", "Mo", "Mo", "Mo", "Mo", "Mo", "Mo", "Mo", "Mo", "Mo", "Mo", "Mo", "Mo", "Mo", "Mo", "Mo", "Mo", "Mo", "Mo", "Mo", "Mo", "Mo", "Br", "Mo", "Mo", "Mo", "Mo", "Mo", "Mo", "Mo", "Mo", "Mo", "Mo", "Mo", "Mo", "Mo", "Mo", "Mo", "Mo", "Mo", "Mo", "Mo", "Mo", "Mo", "Mo", "Mo", "Mo", "Mo", "Mo", "Mo", "Mo", "Mo", "Mo", "Mo", "Mo", "Mo", "Mo", "Mo", "Mo", "Mo", "Mo", "Mo", "Mo", "Mo", "Mo", "Mo", "Mo", "Mo", "Mo", "Mo", "Mo", "Mo", "Mo", "Mo", "Mo", "Mo", "Mo", "Mo", "Mo", "Mo", "Mo", "Mo", "Mo", "Mo", "Mo", "Mo"], "cell": [[9.4533, 0.0, 0.0], [0.0, 9.964653, 0.0], [0.0, 0.0, 18.447028]], "positions": [[1.53422, 3.237941, 14.529885], [3.203137, 1.24119, 15.446005], [3.191082, 4.255489, 16.449476], [1.611084, 2.246909, 17.461291], [0.04192, 0.265077, 18.442613], [3.170005, 3.248387, 0.971759], [1.614606, 1.26976, 1.998464], [1.505975, 4.257496, 2.919745], [3.484852, 2.212958, 4.100145], [1.970538, 0.290698, 13.336741], [2.406681, 3.23798, 12.143265], [0.737815, 1.242113, 11.222874], [3.900998, 4.253002, 10.215113], [2.329781, 2.246709, 9.215004], [0.745316, 0.264849, 8.232374], [3.922392, 3.244737, 7.232504], [2.345779, 1.267591, 6.235869], [2.429998, 4.256229, 5.309588], [3.112126, 8.220042, 14.529613], [4.780332, 6.226223, 15.443651], [4.773154, 9.234318, 16.452241], [3.191991, 7.229952, 17.456584], [1.609953, 5.247682, 18.437691], [4.766301, 8.219447, 0.978297], [3.195451, 6.248061, 1.992189], [3.111139, 9.235863, 2.922995], [5.116889, 7.179873, 4.115894], [3.545937, 5.274999, 13.334323], [3.97776, 8.21869, 12.138234], [2.311588, 6.225817, 11.219936], [5.473045, 9.234377, 10.215834], [3.896531, 7.227845, 9.208716], [2.331373, 5.246336, 8.235667], [5.47764, 8.219172, 7.23587], [3.904403, 6.239531, 6.224644], [4.000746, 9.234381, 5.310154], [4.685052, 3.239556, 14.52271], [6.357569, 1.242739, 15.444751], [6.345837, 4.254454, 16.450237], [4.759645, 2.246656, 17.428001], [3.184292, 0.263324, 18.426466], [6.317795, 3.273774, 0.927025], [4.753399, 1.273871, 1.915039], [4.629133, 4.313685, 2.896477], [6.347237, 1.97443, 3.983792], [5.121522, 0.286319, 13.335066], [5.557864, 3.240548, 12.14518], [3.886774, 1.242491, 11.223507], [7.051261, 4.2548, 10.221058], [5.475447, 2.247702, 9.231355], [3.89501, 0.260272, 8.247391], [7.090574, 3.257859, 7.277559], [5.522847, 1.297129, 6.300521], [5.639693, 4.212658, 5.29004], [6.266104, 8.219055, 14.527748], [7.933174, 6.2243, 15.4554], [7.925943, 9.234734, 16.459101], [6.349933, 7.228032, 17.453202], [4.759822, 5.257259, 18.415663], [7.922257, 8.214594, 0.987934], [6.356263, 6.231816, 1.9904], [6.257028, 9.144888, 2.884641], [8.281451, 7.183504, 4.110765], [6.699277, 5.276636, 13.337011], [7.130272, 8.219609, 12.142], [5.462265, 6.226509, 11.218816], [8.62442, 9.232977, 10.216085], [7.047027, 7.22879, 9.214225], [5.477292, 5.245933, 8.232755], [8.626346, 8.216074, 7.23449], [7.039258, 6.234233, 6.22798], [7.144684, 9.196255, 5.316911], [7.839158, 3.239395, 14.52834], [0.054434, 1.239883, 15.454068], [0.042521, 4.252339, 16.460606], [7.923402, 2.246007, 17.445969], [6.347173, 0.268284, 18.421151], [0.017596, 3.24081, 1.005041], [7.889593, 1.296896, 1.962122], [7.741922, 4.190132, 2.95525], [0.445949, 2.226367, 4.143724], [8.275542, 0.287154, 13.338768], [8.710803, 3.239418, 12.148357], [7.038269, 1.244063, 11.227811], [0.751433, 4.255209, 10.222523], [8.633918, 2.247963, 9.239701], [7.050891, 0.267469, 8.247778], [0.768573, 3.242671, 7.248266], [8.673701, 1.264467, 6.282543], [8.75599, 4.277749, 5.311853], [-0.03667, 8.219175, 14.533392], [1.62836, 6.224507, 15.452763], [1.621074, 9.231829, 16.448156], [0.047662, 7.229338, 17.46561], [7.923018, 5.246146, 18.44317], [1.612076, 8.237603, 0.992], [0.03823, 6.239355, 2.006868], [-0.066788, 9.250198, 2.927168], [1.970482, 7.20154, 4.111987], [0.396877, 5.274935, 13.338895], [0.828199, 8.220634, 12.14044], [8.614431, 6.227238, 11.22568], [2.32134, 9.231285, 10.223942], [0.748605, 7.228976, 9.214826], [8.635365, 5.254347, 8.249424], [2.328277, 8.228843, 7.233287], [0.747219, 6.245107, 6.230565], [0.838818, 9.23227, 5.303489]]}, "relaxed_by_dft_angstrom": {"symbols": ["Mo", "Mo", "Mo", "Mo", "Mo", "Mo", "Mo", "Mo", "Mo", "Mo", "Mo", "Mo", "Mo", "Mo", "Mo", "Mo", "Mo", "Mo", "Mo", "Mo", "Mo", "Mo", "Mo", "Mo", "Mo", "Mo", "Mo", "Mo", "Mo", "Mo", "Mo", "Mo", "Mo", "Mo", "Mo", "Mo", "Mo", "Mo", "Mo", "Mo", "Mo", "Mo", "Mo", "Mo", "Br", "Mo", "Mo", "Mo", "Mo", "Mo", "Mo", "Mo", "Mo", "Mo", "Mo", "Mo", "Mo", "Mo", "Mo", "Mo", "Mo", "Mo", "Mo", "Mo", "Mo", "Mo", "Mo", "Mo", "Mo", "Mo", "Mo", "Mo", "Mo", "Mo", "Mo", "Mo", "Mo", "Mo", "Mo", "Mo", "Mo", "Mo", "Mo", "Mo", "Mo", "Mo", "Mo", "Mo", "Mo", "Mo", "Mo", "Mo", "Mo", "Mo", "Mo", "Mo", "Mo", "Mo", "Mo", "Mo", "Mo", "Mo", "Mo", "Mo", "Mo", "Mo", "Mo", "Mo"], "cell": [[9.4533, 0.0, 0.0], [0.0, 9.964653, 0.0], [0.0, 0.0, 18.447028]], "positions": [[1.527134, 3.237628, 14.526275], [3.201205, 1.238924, 15.445285], [3.184769, 4.254461, 16.443097], [1.60491, 2.249589, 17.455641], [0.034006, 0.26261, 18.441902], [3.154871, 3.253853, 0.964833], [1.620547, 1.268924, 1.991911], [1.503605, 4.257917, 2.918281], [3.433261, 2.215525, 4.076762], [1.970049, 0.292848, 13.335922], [2.413432, 3.23856, 12.148171], [0.739748, 1.239474, 11.220472], [3.905518, 4.249477, 10.217635], [2.335973, 2.250056, 9.220886], [0.746177, 0.266227, 8.236073], [3.938072, 3.235769, 7.22195], [2.346059, 1.27482, 6.243787], [2.436013, 4.264397, 5.318579], [3.103519, 8.221381, 14.528832], [4.78045, 6.225165, 15.445554], [4.76778, 9.231295, 16.449067], [3.186642, 7.23156, 17.455802], [1.6043, 5.244149, 18.438337], [4.766042, 8.220094, 0.979998], [3.204348, 6.250069, 1.987103], [3.128163, 9.236549, 2.929156], [5.110149, 7.193026, 4.116973], [3.546182, 5.278276, 13.332355], [3.981071, 8.220886, 12.14032], [2.313049, 6.224204, 11.220453], [5.481529, 9.234085, 10.217869], [3.902069, 7.2239, 9.212508], [2.336103, 5.247975, 8.24031], [5.481904, 8.221565, 7.232798], [3.900187, 6.237728, 6.228669], [3.982167, 9.238918, 5.318273], [4.680577, 3.241427, 14.518845], [6.356816, 1.241815, 15.444999], [6.340523, 4.25295, 16.446909], [4.753949, 2.248993, 17.424746], [3.182852, 0.265948, 18.421237], [6.297946, 3.26986, 0.93173], [4.754112, 1.274066, 1.909439], [4.620084, 4.317889, 2.892901], [6.300053, 2.020445, 3.968282], [5.121697, 0.288862, 13.333548], [5.565883, 3.242999, 12.147571], [3.887205, 1.240942, 11.224182], [7.055897, 4.254997, 10.224043], [5.482318, 2.25068, 9.23263], [3.901554, 0.260465, 8.252932], [7.116677, 3.257947, 7.267004], [5.531193, 1.286133, 6.305474], [5.63896, 4.209134, 5.294509], [6.258528, 8.21884, 14.523421], [7.932558, 6.222205, 15.456063], [7.919075, 9.231728, 16.45481], [6.346416, 7.229769, 17.451282], [4.757844, 5.263068, 18.413019], [7.920048, 8.214906, 0.993298], [6.366995, 6.228731, 1.992134], [6.265415, 9.132775, 2.882113], [8.2974, 7.193876, 4.123801], [6.699121, 5.277788, 13.337417], [7.138465, 8.219854, 12.147198], [5.463495, 6.22743, 11.218684], [8.629352, 9.233505, 10.218027], [7.051252, 7.229829, 9.216851], [5.482776, 5.247089, 8.23474], [8.627406, 8.216002, 7.2306], [7.030523, 6.230432, 6.22373], [7.14061, 9.191806, 5.314132], [7.83028, 3.238982, 14.524144], [0.055178, 1.236468, 15.455509], [0.037284, 4.247144, 16.457582], [7.916768, 2.245764, 17.44392], [6.352179, 0.264542, 18.42195], [0.00509, 3.227653, 1.012786], [7.890821, 1.280083, 1.969606], [7.741833, 4.171433, 2.956447], [0.471871, 2.22137, 4.158147], [8.275036, 0.289793, 13.338869], [8.7192, 3.243009, 12.151602], [7.039833, 1.242724, 11.231302], [0.759518, 4.256379, 10.22514], [8.637995, 2.253844, 9.242135], [7.049579, 0.265992, 8.248583], [0.78255, 3.246058, 7.251921], [8.670473, 1.264268, 6.289437], [8.767608, 4.277599, 5.298658], [-0.041297, 8.216501, 14.531103], [1.62775, 6.221625, 15.455532], [1.61344, 9.229784, 16.447133], [0.044029, 7.226129, 17.464677], [7.919154, 5.249169, 18.440337], [1.608567, 8.231172, 0.993935], [0.039989, 6.226738, 2.008984], [-0.043003, 9.250316, 2.926609], [1.973502, 7.196133, 4.110691], [0.394703, 5.279797, 13.339552], [0.833754, 8.223838, 12.142771], [8.616417, 6.225105, 11.222382], [2.327736, 9.230013, 10.223508], [0.754359, 7.232197, 9.214264], [8.639285, 5.258387, 8.249397], [2.332692, 8.227711, 7.23184], [0.739635, 6.247057, 6.236683], [0.833359, 9.236939, 5.300806]]}}, {"cell": "Σ5(310) tilt boundary with one Br", "site": "in place of one Mo, 0.1 Å from site 2, with like sites only 2.54 Å apart, 13 neighbours at 2.52–3.47 Å and the next at 3.95", "energy_from_the_grain_eV": -1.453, "k_mesh": [4, 3, 2], "energy_eV": -534301.7040883534, "stress_GPa": [[3.0477, 0.003, 0.2277], [0.003, 1.7612, 0.1894], [0.2277, 0.1894, 0.2477]], "total_site_moment_bohr_magnetons": 0.0, "start_made_by": "relaxation in the learned potential PET-OMat", "start_angstrom": {"symbols": ["Mo", "Mo", "Mo", "Mo", "Mo", "Mo", "Mo", "Mo", "Mo", "Mo", "Mo", "Mo", "Mo", "Mo", "Mo", "Mo", "Mo", "Mo", "Mo", "Mo", "Mo", "Mo", "Mo", "Mo", "Mo", "Mo", "Mo", "Mo", "Mo", "Mo", "Mo", "Mo", "Mo", "Mo", "Mo", "Mo", "Mo", "Mo", "Mo", "Mo", "Mo", "Mo", "Mo", "Mo", "Mo", "Mo", "Mo", "Mo", "Mo", "Mo", "Mo", "Mo", "Mo", "Mo", "Mo", "Mo", "Mo", "Mo", "Mo", "Mo", "Mo", "Br", "Mo", "Mo", "Mo", "Mo", "Mo", "Mo", "Mo", "Mo", "Mo", "Mo", "Mo", "Mo", "Mo", "Mo", "Mo", "Mo", "Mo", "Mo", "Mo", "Mo", "Mo", "Mo", "Mo", "Mo", "Mo", "Mo", "Mo", "Mo", "Mo", "Mo", "Mo", "Mo", "Mo", "Mo", "Mo", "Mo", "Mo", "Mo", "Mo", "Mo", "Mo", "Mo", "Mo", "Mo", "Mo", "Mo"], "cell": [[9.4533, 0.0, 0.0], [0.0, 9.964653, 0.0], [0.0, 0.0, 18.447028]], "positions": [[1.55438, 3.24294, 14.52999], [3.223158, 1.251722, 15.446028], [3.220175, 4.270309, 16.456048], [1.651238, 2.258394, 17.451143], [0.075611, 0.278293, 18.424609], [3.215447, 3.263648, 0.978581], [1.661786, 1.291293, 1.978822], [1.558266, 4.259726, 2.912031], [3.553572, 2.185746, 4.104422], [1.968368, 0.286291, 13.332739], [2.385286, 3.229963, 12.138161], [0.71183, 1.230204, 11.218287], [3.868582, 4.238584, 10.212644], [2.284681, 2.227207, 9.210248], [0.704598, 0.246882, 8.233896], [3.863244, 3.224257, 7.23322], [2.268487, 1.248389, 6.21885], [2.385207, 4.225104, 5.306502], [3.131269, 8.226334, 14.539316], [4.79749, 6.234872, 15.454475], [4.791227, 9.242959, 16.451149], [3.226333, 7.24039, 17.467638], [1.650622, 5.275052, 18.429193], [4.814914, 8.250281, 1.012521], [3.239435, 6.264775, 2.002446], [3.047031, 9.243005, 2.952105], [5.133518, 7.16476, 4.155348], [3.543217, 5.272599, 13.336807], [3.960837, 8.211391, 12.142019], [2.287823, 6.215029, 11.218665], [5.442143, 9.22255, 10.214958], [3.862749, 7.210617, 9.214062], [2.287315, 5.226252, 8.240792], [5.443317, 8.214098, 7.237726], [3.868338, 6.232434, 6.215205], [3.894422, 9.205447, 5.346991], [4.704968, 3.247118, 14.528392], [6.372667, 1.249686, 15.450855], [6.370592, 4.267587, 16.456201], [4.793165, 2.27027, 17.446561], [3.233185, 0.275812, 18.436865], [6.373504, 3.260183, 0.980916], [4.834783, 1.271189, 1.955679], [4.696417, 4.245603, 2.914268], [6.701723, 2.275231, 4.12888], [5.119134, 0.287023, 13.33388], [5.53633, 3.230288, 12.136992], [3.862059, 1.23295, 11.221041], [7.020168, 4.239654, 10.214256], [5.436683, 2.229492, 9.208592], [3.858261, 0.250543, 8.243362], [7.015483, 3.218145, 7.241987], [5.418668, 1.253638, 6.222356], [5.531517, 4.240119, 5.308658], [6.28051, 8.225588, 14.533662], [7.945607, 6.234515, 15.450868], [7.951562, 9.243403, 16.446093], [6.373893, 7.243147, 17.472117], [4.801229, 5.262776, 18.439159], [7.93649, 8.249164, 0.998551], [6.390237, 6.216746, 2.017891], [6.275503, 9.3397, 2.912791], [8.341362, 7.121931, 4.162607], [6.694522, 5.27103, 13.333862], [7.112188, 8.210958, 12.13948], [5.438333, 6.215333, 11.219869], [8.593364, 9.219078, 10.209818], [7.014707, 7.21347, 9.211997], [5.440201, 5.23479, 8.235077], [8.576482, 8.206192, 7.22632], [7.014721, 6.225617, 6.232851], [7.030621, 9.219506, 5.309715], [7.854428, 3.246648, 14.526509], [0.071029, 1.251747, 15.440519], [0.069838, 4.27016, 16.456997], [7.959381, 2.271159, 17.440027], [6.382721, 0.293956, 18.37715], [0.076389, 3.247927, 0.981338], [7.982568, 1.306052, 1.951853], [7.879343, 4.252597, 2.908718], [0.397238, 2.197758, 4.115711], [8.269866, 0.284406, 13.33246], [8.68687, 3.225698, 12.136268], [7.013562, 1.231974, 11.218264], [0.71804, 4.236447, 10.211276], [8.587088, 2.226222, 9.206545], [7.011319, 0.244655, 8.232439], [0.712233, 3.216051, 7.233277], [8.560554, 1.229015, 6.212795], [8.68272, 4.229122, 5.317623], [-0.020035, 8.224093, 14.538281], [1.646648, 6.23072, 15.43266], [1.646287, 9.24484, 16.460465], [0.069138, 7.244822, 17.466531], [7.950942, 5.262452, 18.433881], [1.654648, 8.234058, 0.982988], [0.08328, 6.256784, 1.987335], [0.055912, 9.240605, 2.896469], [1.974676, 7.161163, 4.128773], [0.392572, 5.266919, 13.335677], [0.810535, 8.210036, 12.142574], [8.589764, 6.213895, 11.219396], [2.289978, 9.22082, 10.215907], [0.711426, 7.208701, 9.218047], [8.591027, 5.231492, 8.237125], [2.28142, 8.198591, 7.24442], [0.710038, 6.221372, 6.230913], [0.783578, 9.206572, 5.320799]]}, "relaxed_by_dft_angstrom": {"symbols": ["Mo", "Mo", "Mo", "Mo", "Mo", "Mo", "Mo", "Mo", "Mo", "Mo", "Mo", "Mo", "Mo", "Mo", "Mo", "Mo", "Mo", "Mo", "Mo", "Mo", "Mo", "Mo", "Mo", "Mo", "Mo", "Mo", "Mo", "Mo", "Mo", "Mo", "Mo", "Mo", "Mo", "Mo", "Mo", "Mo", "Mo", "Mo", "Mo", "Mo", "Mo", "Mo", "Mo", "Mo", "Mo", "Mo", "Mo", "Mo", "Mo", "Mo", "Mo", "Mo", "Mo", "Mo", "Mo", "Mo", "Mo", "Mo", "Mo", "Mo", "Mo", "Br", "Mo", "Mo", "Mo", "Mo", "Mo", "Mo", "Mo", "Mo", "Mo", "Mo", "Mo", "Mo", "Mo", "Mo", "Mo", "Mo", "Mo", "Mo", "Mo", "Mo", "Mo", "Mo", "Mo", "Mo", "Mo", "Mo", "Mo", "Mo", "Mo", "Mo", "Mo", "Mo", "Mo", "Mo", "Mo", "Mo", "Mo", "Mo", "Mo", "Mo", "Mo", "Mo", "Mo", "Mo", "Mo", "Mo"], "cell": [[9.4533, 0.0, 0.0], [0.0, 9.964653, 0.0], [0.0, 0.0, 18.447028]], "positions": [[1.554064, 3.241411, 14.5275], [3.221019, 1.25199, 15.445856], [3.217047, 4.26612, 16.459612], [1.649292, 2.257843, 17.449161], [0.079119, 0.277047, 18.418843], [3.213963, 3.259317, 0.986155], [1.667211, 1.295773, 1.973993], [1.552708, 4.265384, 2.920118], [3.562157, 2.187966, 4.099643], [1.964207, 0.284866, 13.329825], [2.38474, 3.233756, 12.140002], [0.708357, 1.231289, 11.218707], [3.870283, 4.238664, 10.213827], [2.283236, 2.227085, 9.214576], [0.704547, 0.249423, 8.235304], [3.865015, 3.227333, 7.236342], [2.263235, 1.252867, 6.227584], [2.395177, 4.22682, 5.310424], [3.131959, 8.22182, 14.543054], [4.799814, 6.230621, 15.454787], [4.788341, 9.244904, 16.442224], [3.226922, 7.238648, 17.46762], [1.651885, 5.267172, 18.431709], [4.790273, 8.24397, 0.988946], [3.240207, 6.263004, 1.999413], [3.030476, 9.231674, 2.958388], [5.141657, 7.21034, 4.142322], [3.536908, 5.273658, 13.338437], [3.969351, 8.20884, 12.146422], [2.285898, 6.212885, 11.219898], [5.444088, 9.223544, 10.215909], [3.865047, 7.211649, 9.213704], [2.287572, 5.229036, 8.244985], [5.446672, 8.212508, 7.23298], [3.868326, 6.232064, 6.208609], [3.870436, 9.208205, 5.353764], [4.704845, 3.245337, 14.526978], [6.372366, 1.247517, 15.453081], [6.368655, 4.262624, 16.454265], [4.790858, 2.268638, 17.446373], [3.231513, 0.277419, 18.43814], [6.369544, 3.258098, 0.988869], [4.83025, 1.275933, 1.976217], [4.698317, 4.252765, 2.915741], [6.694186, 2.26993, 4.121477], [5.116478, 0.289939, 13.333179], [5.537026, 3.232164, 12.138031], [3.859588, 1.231796, 11.223533], [7.020891, 4.2382, 10.211734], [5.437446, 2.232108, 9.210715], [3.858909, 0.252766, 8.2467], [7.0182, 3.218729, 7.236407], [5.400011, 1.259314, 6.227706], [5.541061, 4.241884, 5.304884], [6.279629, 8.222848, 14.532839], [7.945763, 6.232812, 15.452024], [7.945939, 9.247392, 16.439846], [6.371337, 7.236774, 17.468169], [4.806775, 5.26051, 18.439572], [7.939399, 8.243824, 0.989903], [6.402052, 6.218381, 2.013139], [6.305181, 9.325911, 2.889273], [8.367897, 7.137034, 4.172438], [6.690008, 5.268674, 13.33518], [7.115248, 8.210985, 12.140505], [5.436266, 6.213554, 11.21786], [8.59466, 9.217686, 10.212887], [7.014634, 7.215873, 9.209129], [5.440256, 5.237893, 8.233041], [8.577435, 8.208371, 7.227213], [7.01011, 6.22836, 6.234322], [7.01864, 9.228255, 5.308316], [7.851896, 3.244095, 14.52644], [0.072976, 1.250982, 15.437863], [0.067392, 4.265295, 16.460091], [7.955692, 2.269645, 17.441203], [6.382502, 0.292313, 18.386221], [0.069942, 3.244371, 0.985232], [8.005187, 1.302735, 1.951268], [7.86679, 4.252482, 2.914999], [0.399725, 2.208695, 4.11834], [8.26352, 0.28434, 13.335033], [8.686027, 3.224823, 12.137384], [7.011156, 1.230133, 11.216026], [0.718341, 4.23792, 10.212767], [8.587513, 2.226077, 9.206606], [7.012146, 0.24817, 8.227901], [0.712253, 3.218371, 7.231124], [8.553265, 1.22894, 6.200214], [8.688385, 4.238818, 5.309803], [-0.024233, 8.218745, 14.538243], [1.648118, 6.229539, 15.434295], [1.64343, 9.246825, 16.455315], [0.068527, 7.24056, 17.460804], [7.953699, 5.259355, 18.434267], [1.650858, 8.232046, 0.977314], [0.089371, 6.250189, 1.987015], [0.082137, 9.221356, 2.898168], [1.9823, 7.150662, 4.141561], [0.386616, 5.26599, 13.334232], [0.813254, 8.212077, 12.145734], [8.587604, 6.211211, 11.216916], [2.292918, 9.218751, 10.22199], [0.712745, 7.211776, 9.218663], [8.589194, 5.229624, 8.237102], [2.283099, 8.20075, 7.246256], [0.711106, 6.223214, 6.238679], [0.78574, 9.208132, 5.326716]]}}, {"cell": "Σ5(310) tilt boundary with one Br", "site": "in place of one Mo, 0.5 Å from site 3, 4 neighbours at 2.49–2.64 Å and the next at 2.92", "energy_from_the_grain_eV": -0.947, "k_mesh": [4, 3, 2], "energy_eV": -534301.1949360303, "stress_GPa": [[2.9642, -0.0389, -0.0271], [-0.0389, 1.4969, 0.0949], [-0.0271, 0.0949, -0.0919]], "total_site_moment_bohr_magnetons": 0.0, "start_made_by": "relaxation in the learned potential PET-OMat", "start_angstrom": {"symbols": ["Mo", "Mo", "Mo", "Mo", "Mo", "Mo", "Mo", "Mo", "Mo", "Mo", "Mo", "Mo", "Mo", "Mo", "Mo", "Mo", "Mo", "Mo", "Mo", "Mo", "Mo", "Mo", "Mo", "Mo", "Mo", "Mo", "Mo", "Mo", "Mo", "Mo", "Mo", "Mo", "Mo", "Mo", "Mo", "Mo", "Mo", "Mo", "Mo", "Mo", "Mo", "Mo", "Br", "Mo", "Mo", "Mo", "Mo", "Mo", "Mo", "Mo", "Mo", "Mo", "Mo", "Mo", "Mo", "Mo", "Mo", "Mo", "Mo", "Mo", "Mo", "Mo", "Mo", "Mo", "Mo", "Mo", "Mo", "Mo", "Mo", "Mo", "Mo", "Mo", "Mo", "Mo", "Mo", "Mo", "Mo", "Mo", "Mo", "Mo", "Mo", "Mo", "Mo", "Mo", "Mo", "Mo", "Mo", "Mo", "Mo", "Mo", "Mo", "Mo", "Mo", "Mo", "Mo", "Mo", "Mo", "Mo", "Mo", "Mo", "Mo", "Mo", "Mo", "Mo", "Mo", "Mo", "Mo", "Mo"], "cell": [[9.4533, 0.0, 0.0], [0.0, 9.964653, 0.0], [0.0, 0.0, 18.447028]], "positions": [[1.541689, 3.231293, 14.525287], [3.211699, 1.234002, 15.434321], [3.207289, 4.247808, 16.44211], [1.642612, 2.238044, 17.454643], [0.067003, 0.256849, 18.425073], [3.194133, 3.248777, 0.972065], [1.638431, 1.259447, 1.982385], [1.5407, 4.249596, 2.910974], [3.503267, 2.228282, 4.169778], [1.964189, 0.280616, 13.334874], [2.385689, 3.233308, 12.136116], [0.714901, 1.240605, 11.221397], [3.871851, 4.251212, 10.212102], [2.292778, 2.24452, 9.211566], [0.714525, 0.262093, 8.240751], [3.870865, 3.241365, 7.234676], [2.289003, 1.277851, 6.230601], [2.375197, 4.259679, 5.310356], [3.120392, 8.212387, 14.527166], [4.790029, 6.214794, 15.441997], [4.787155, 9.229651, 16.450999], [3.211651, 7.209287, 17.443291], [1.644091, 5.225773, 18.430867], [4.781295, 8.190648, 0.953459], [3.206617, 6.250136, 1.985522], [3.095715, 9.201011, 2.905037], [5.120202, 7.187474, 4.099003], [3.540889, 5.264137, 13.330403], [3.959044, 8.216074, 12.133279], [2.29136, 6.222748, 11.218998], [5.446873, 9.232627, 10.208857], [3.868941, 7.226443, 9.206166], [2.294839, 5.249665, 8.234987], [5.449526, 8.22236, 7.224872], [3.869048, 6.250672, 6.217704], [3.956669, 9.238677, 5.303479], [4.699294, 3.225323, 14.535906], [6.36752, 1.234932, 15.435341], [6.363598, 4.242623, 16.45397], [4.778669, 2.233863, 17.441546], [3.210145, 0.251262, 18.422977], [6.336791, 3.225585, 0.986874], [5.035148, 1.336746, 2.369778], [4.666796, 4.352935, 2.921123], [6.765304, 2.250895, 4.180666], [5.115869, 0.282417, 13.33008], [5.535679, 3.234384, 12.137628], [3.866121, 1.240355, 11.218319], [7.0214, 4.252101, 10.215398], [5.443759, 2.244544, 9.210513], [3.867541, 0.263038, 8.234223], [7.022744, 3.24532, 7.24018], [5.445544, 1.263127, 6.239594], [5.544462, 4.258644, 5.319264], [6.270574, 8.212616, 14.527785], [7.940659, 6.218146, 15.450372], [7.934625, 9.230214, 16.463776], [6.366429, 7.206028, 17.444656], [4.791561, 5.235379, 18.425664], [7.94001, 8.211725, 0.977581], [6.37873, 6.248272, 1.983572], [6.283615, 9.199272, 2.897812], [8.274365, 7.185587, 4.107697], [6.690966, 5.265727, 13.333481], [7.109991, 8.217353, 12.134313], [5.441574, 6.224107, 11.218933], [8.597158, 9.233788, 10.208691], [7.019127, 7.227045, 9.208068], [5.44471, 5.246997, 8.236542], [8.597374, 8.225574, 7.226109], [7.019112, 6.250513, 6.226134], [7.111143, 9.232434, 5.285795], [7.845839, 3.232218, 14.527766], [0.062762, 1.233261, 15.450568], [0.058173, 4.24095, 16.45473], [7.933262, 2.237441, 17.455676], [6.377467, 0.244227, 18.407902], [0.058264, 3.24146, 0.979675], [8.030311, 1.262402, 1.980542], [7.85534, 4.260247, 2.90782], [0.400467, 2.219843, 4.114493], [8.265523, 0.281491, 13.338379], [8.6873, 3.234727, 12.136532], [7.016648, 1.241347, 11.218722], [0.72011, 4.252054, 10.213813], [8.593683, 2.245122, 9.212369], [7.01873, 0.263102, 8.231604], [0.717303, 3.242705, 7.241672], [8.593605, 1.26757, 6.230586], [8.6997, 4.261517, 5.303927], [-0.035241, 8.209012, 14.511841], [1.635969, 6.219324, 15.448551], [1.639937, 9.231262, 16.458979], [0.062877, 7.229572, 17.445089], [7.939067, 5.23062, 18.431189], [1.639118, 8.21543, 0.9785], [0.066139, 6.242466, 1.983736], [-0.023846, 9.21527, 2.908735], [1.965535, 7.213359, 4.100043], [0.389011, 5.267124, 13.332104], [0.808368, 8.215462, 12.13415], [8.591973, 6.224042, 11.218821], [2.296559, 9.233338, 10.207695], [0.717352, 7.227047, 9.210286], [8.595988, 5.248971, 8.234243], [2.296559, 8.225207, 7.227831], [0.715171, 6.256539, 6.232874], [0.810473, 9.24428, 5.30517]]}, "relaxed_by_dft_angstrom": {"symbols": ["Mo", "Mo", "Mo", "Mo", "Mo", "Mo", "Mo", "Mo", "Mo", "Mo", "Mo", "Mo", "Mo", "Mo", "Mo", "Mo", "Mo", "Mo", "Mo", "Mo", "Mo", "Mo", "Mo", "Mo", "Mo", "Mo", "Mo", "Mo", "Mo", "Mo", "Mo", "Mo", "Mo", "Mo", "Mo", "Mo", "Mo", "Mo", "Mo", "Mo", "Mo", "Mo", "Br", "Mo", "Mo", "Mo", "Mo", "Mo", "Mo", "Mo", "Mo", "Mo", "Mo", "Mo", "Mo", "Mo", "Mo", "Mo", "Mo", "Mo", "Mo", "Mo", "Mo", "Mo", "Mo", "Mo", "Mo", "Mo", "Mo", "Mo", "Mo", "Mo", "Mo", "Mo", "Mo", "Mo", "Mo", "Mo", "Mo", "Mo", "Mo", "Mo", "Mo", "Mo", "Mo", "Mo", "Mo", "Mo", "Mo", "Mo", "Mo", "Mo", "Mo", "Mo", "Mo", "Mo", "Mo", "Mo", "Mo", "Mo", "Mo", "Mo", "Mo", "Mo", "Mo", "Mo", "Mo", "Mo"], "cell": [[9.4533, 0.0, 0.0], [0.0, 9.964653, 0.0], [0.0, 0.0, 18.447028]], "positions": [[1.53685, 3.240369, 14.520163], [3.211835, 1.243741, 15.423225], [3.202412, 4.253212, 16.43453], [1.635213, 2.248532, 17.447982], [0.067732, 0.270565, 18.427188], [3.185006, 3.27487, 0.966727], [1.653815, 1.266402, 1.97539], [1.540351, 4.25931, 2.921794], [3.521178, 2.22475, 4.164755], [1.957238, 0.273899, 13.336746], [2.385328, 3.228726, 12.136388], [0.711845, 1.234043, 11.225315], [3.872317, 4.241234, 10.21414], [2.294248, 2.232635, 9.210062], [0.715772, 0.249338, 8.246126], [3.872285, 3.227061, 7.241796], [2.293794, 1.259797, 6.221286], [2.370221, 4.233739, 5.320675], [3.11826, 8.212225, 14.525826], [4.785821, 6.224448, 15.434323], [4.783234, 9.239588, 16.445369], [3.209754, 7.218605, 17.437572], [1.636268, 5.233149, 18.428157], [4.766052, 8.211747, 0.945922], [3.211029, 6.272991, 1.968577], [3.10737, 9.210246, 2.912314], [5.144193, 7.178636, 4.09958], [3.540158, 5.26431, 13.326317], [3.961358, 8.210847, 12.139777], [2.285721, 6.216054, 11.216809], [5.447675, 9.222568, 10.212338], [3.868116, 7.214119, 9.208231], [2.293648, 5.239763, 8.234583], [5.44916, 8.204511, 7.228836], [3.863191, 6.231834, 6.218124], [3.944676, 9.213821, 5.312149], [4.697491, 3.235685, 14.529728], [6.365159, 1.247339, 15.429732], [6.357359, 4.255278, 16.445663], [4.767314, 2.241741, 17.430818], [3.203477, 0.257491, 18.41305], [6.327124, 3.268816, 0.968431], [5.143652, 1.368269, 2.370524], [4.658554, 4.415141, 2.926389], [6.799935, 2.230149, 4.225663], [5.111489, 0.281917, 13.32802], [5.538786, 3.231558, 12.138598], [3.862169, 1.230808, 11.220883], [7.022862, 4.243674, 10.217231], [5.445593, 2.234192, 9.215797], [3.866585, 0.249333, 8.240582], [7.024198, 3.238148, 7.245929], [5.439044, 1.245308, 6.247017], [5.523297, 4.235163, 5.320361], [6.263094, 8.222379, 14.525903], [7.935685, 6.226328, 15.452789], [7.92816, 9.238461, 16.462823], [6.360154, 7.220469, 17.442095], [4.786755, 5.246905, 18.419484], [7.937003, 8.21628, 0.978712], [6.384706, 6.270565, 1.97129], [6.310986, 9.204631, 2.916904], [8.27964, 7.184164, 4.115039], [6.687896, 5.273344, 13.330581], [7.114522, 8.213785, 12.141229], [5.436686, 6.217675, 11.214123], [8.596751, 9.224997, 10.214182], [7.020108, 7.218667, 9.207233], [5.445416, 5.234757, 8.234046], [8.598684, 8.213184, 7.233534], [7.013304, 6.234099, 6.219336], [7.109389, 9.21817, 5.294571], [7.8447, 3.245457, 14.523787], [0.062409, 1.242222, 15.44903], [0.052055, 4.246387, 16.448935], [7.926616, 2.248498, 17.446301], [6.385089, 0.262602, 18.406081], [0.054327, 3.249681, 0.982337], [8.03641, 1.274803, 1.971842], [7.840022, 4.25946, 2.921869], [0.411465, 2.206491, 4.117839], [8.256465, 0.28624, 13.342231], [8.689118, 3.233649, 12.138168], [7.014166, 1.233134, 11.217797], [0.720058, 4.244214, 10.216435], [8.597033, 2.233995, 9.215386], [7.018203, 0.254283, 8.235145], [0.720789, 3.230636, 7.24521], [8.591514, 1.256701, 6.23848], [8.69887, 4.248224, 5.304472], [-0.036796, 8.212753, 14.511226], [1.629891, 6.224047, 15.450247], [1.633086, 9.241716, 16.453349], [0.062065, 7.237458, 17.443738], [7.93627, 5.240714, 18.428768], [1.627091, 8.219286, 0.977696], [0.068146, 6.245917, 1.979379], [-0.018689, 9.215504, 2.910814], [1.974987, 7.213678, 4.099881], [0.385311, 5.275154, 13.324434], [0.805963, 8.2099, 12.13872], [8.586866, 6.216754, 11.213802], [2.297345, 9.22509, 10.209809], [0.715751, 7.215256, 9.210995], [8.594965, 5.238449, 8.232605], [2.2928, 8.212929, 7.231629], [0.716561, 6.243464, 6.226517], [0.80669, 9.233492, 5.309795]]}}, {"cell": "clean Σ5(210) tilt boundary", "k_mesh": [4, 5, 2], "energy_eV": -417259.3642981963, "stress_GPa": [[2.1112, -0.0, -0.0], [-0.0, 2.8849, 0.6803], [-0.0, 0.6803, 0.0646]], "total_site_moment_bohr_magnetons": 0.0, "start_made_by": "relaxation in the learned potential PET-OMat", "start_angstrom": {"symbols": ["Mo", "Mo", "Mo", "Mo", "Mo", "Mo", "Mo", "Mo", "Mo", "Mo", "Mo", "Mo", "Mo", "Mo", "Mo", "Mo", "Mo", "Mo", "Mo", "Mo", "Mo", "Mo", "Mo", "Mo", "Mo", "Mo", "Mo", "Mo", "Mo", "Mo", "Mo", "Mo", "Mo", "Mo", "Mo", "Mo", "Mo", "Mo", "Mo", "Mo", "Mo", "Mo", "Mo", "Mo", "Mo", "Mo", "Mo", "Mo", "Mo", "Mo", "Mo", "Mo", "Mo", "Mo", "Mo", "Mo", "Mo", "Mo", "Mo", "Mo", "Mo", "Mo", "Mo", "Mo", "Mo", "Mo", "Mo", "Mo", "Mo", "Mo", "Mo", "Mo", "Mo", "Mo", "Mo", "Mo", "Mo", "Mo", "Mo", "Mo", "Mo", "Mo", "Mo", "Mo"], "cell": [[9.4533, 0.0, 0.0], [0.0, 7.046074, -0.0], [0.0, -3.053299, 20.233088]], "positions": [[2.997783, 3.640136, 15.778866], [1.420515, 1.489416, 16.31053], [2.972782, -0.55738, 17.06934], [1.408091, 4.330616, 17.81642], [2.986838, 2.212335, 18.487894], [1.411616, 0.116367, 19.184777], [2.984653, -1.9943, 19.892651], [1.409103, 5.977842, 0.371061], [2.987166, 3.867176, 1.078935], [1.411288, 1.771207, 1.775817], [2.983641, -0.347074, 2.447291], [1.397232, 4.540922, 3.194372], [2.996065, 2.494126, 3.953182], [1.422233, 0.343406, 4.484846], [1.345103, -1.209489, 15.034734], [1.476311, 3.193314, 13.77445], [9.368434, 0.974636, 13.608447], [1.586668, -1.137845, 12.573951], [9.403434, 3.758377, 11.776877], [1.529087, 1.619054, 11.233586], [9.423526, -0.430827, 10.546249], [1.545776, 4.414369, 9.717463], [9.406837, 2.364488, 9.030125], [1.525684, 0.225165, 8.486834], [0.011118, 5.121387, 7.689761], [1.490684, 3.008906, 6.655264], [9.354061, 0.790228, 6.489261], [2.920653, 5.193031, 5.228978], [6.148883, 3.640136, 15.778866], [4.571615, 1.489416, 16.31053], [6.123882, -0.55738, 17.06934], [4.559191, 4.330616, 17.81642], [6.137938, 2.212335, 18.487894], [4.562716, 0.116367, 19.184777], [6.135753, -1.9943, 19.892651], [4.560203, 5.977842, 0.371061], [6.138266, 3.867176, 1.078935], [4.562388, 1.771207, 1.775817], [6.134741, -0.347074, 2.447291], [4.548332, 4.540922, 3.194372], [6.147165, 2.494126, 3.953182], [4.573333, 0.343406, 4.484846], [4.496203, -1.209489, 15.034734], [4.627411, 3.193314, 13.77445], [3.066234, 0.974636, 13.608447], [4.737768, -1.137845, 12.573951], [3.101234, 3.758377, 11.776877], [4.680187, 1.619054, 11.233586], [3.121326, -0.430827, 10.546249], [4.696876, 4.414369, 9.717463], [3.104637, 2.364488, 9.030125], [4.676784, 0.225165, 8.486834], [3.162218, 5.121387, 7.689761], [4.641784, 3.008906, 6.655264], [3.051861, 0.790228, 6.489261], [6.071753, 5.193031, 5.228978], [9.299983, 3.640136, 15.778866], [7.722715, 1.489416, 16.31053], [9.274982, -0.55738, 17.06934], [7.710291, 4.330616, 17.81642], [9.289038, 2.212335, 18.487894], [7.713816, 0.116367, 19.184777], [9.286853, -1.9943, 19.892651], [7.711303, 5.977842, 0.371061], [9.289366, 3.867176, 1.078935], [7.713488, 1.771207, 1.775817], [9.285841, -0.347074, 2.447291], [7.699432, 4.540922, 3.194372], [9.298265, 2.494126, 3.953182], [7.724433, 0.343406, 4.484846], [7.647303, -1.209489, 15.034734], [7.778511, 3.193314, 13.77445], [6.217334, 0.974636, 13.608447], [7.888868, -1.137845, 12.573951], [6.252334, 3.758377, 11.776877], [7.831287, 1.619054, 11.233586], [6.272426, -0.430827, 10.546249], [7.847976, 4.414369, 9.717463], [6.255737, 2.364488, 9.030125], [7.827884, 0.225165, 8.486834], [6.313318, 5.121387, 7.689761], [7.792884, 3.008906, 6.655264], [6.202961, 0.790228, 6.489261], [9.222853, 5.193031, 5.228978]]}, "relaxed_by_dft_angstrom": {"symbols": ["Mo", "Mo", "Mo", "Mo", "Mo", "Mo", "Mo", "Mo", "Mo", "Mo", "Mo", "Mo", "Mo", "Mo", "Mo", "Mo", "Mo", "Mo", "Mo", "Mo", "Mo", "Mo", "Mo", "Mo", "Mo", "Mo", "Mo", "Mo", "Mo", "Mo", "Mo", "Mo", "Mo", "Mo", "Mo", "Mo", "Mo", "Mo", "Mo", "Mo", "Mo", "Mo", "Mo", "Mo", "Mo", "Mo", "Mo", "Mo", "Mo", "Mo", "Mo", "Mo", "Mo", "Mo", "Mo", "Mo", "Mo", "Mo", "Mo", "Mo", "Mo", "Mo", "Mo", "Mo", "Mo", "Mo", "Mo", "Mo", "Mo", "Mo", "Mo", "Mo", "Mo", "Mo", "Mo", "Mo", "Mo", "Mo", "Mo", "Mo", "Mo", "Mo", "Mo", "Mo"], "cell": [[9.4533, 0.0, 0.0], [0.0, 7.046074, 0.0], [0.0, -3.053299, 20.233088]], "positions": [[2.954539, 3.603822, 15.80185], [1.395892, 1.450351, 16.31299], [2.915157, -0.58458, 17.067866], [1.364966, 4.325785, 17.814678], [2.950247, 2.198098, 18.488725], [1.375812, 0.106427, 19.184645], [2.944017, -1.994581, 19.902513], [1.368467, 5.978123, 0.361198], [2.951362, 3.877115, 1.079066], [1.374697, 1.785444, 1.774987], [2.940516, -0.342243, 2.449033], [1.339607, 4.568123, 3.195846], [2.971442, 2.533191, 3.950722], [1.378989, 0.37972, 4.461862], [1.226199, -1.214053, 15.004457], [1.498674, 3.257589, 13.785637], [9.393061, 1.011698, 13.588055], [1.709827, -1.13447, 12.574357], [9.481789, 3.753177, 11.771745], [1.596245, 1.622353, 11.228971], [9.508416, -0.436899, 10.548384], [1.630666, 4.420441, 9.715327], [9.473995, 2.361189, 9.034741], [1.604039, 0.230365, 8.491966], [0.134277, 5.118012, 7.689355], [1.515311, 2.971844, 6.675657], [9.376424, 0.725953, 6.478075], [2.801749, 5.197595, 5.259254], [6.105639, 3.603822, 15.80185], [4.546992, 1.450351, 16.31299], [6.066257, -0.58458, 17.067866], [4.516066, 4.325785, 17.814678], [6.101347, 2.198098, 18.488725], [4.526912, 0.106427, 19.184645], [6.095117, -1.994581, 19.902513], [4.519567, 5.978123, 0.361198], [6.102462, 3.877115, 1.079066], [4.525797, 1.785444, 1.774987], [6.091616, -0.342243, 2.449033], [4.490707, 4.568123, 3.195846], [6.122542, 2.533191, 3.950722], [4.530089, 0.37972, 4.461862], [4.377299, -1.214053, 15.004457], [4.649774, 3.257589, 13.785637], [3.090861, 1.011698, 13.588055], [4.860927, -1.13447, 12.574357], [3.179589, 3.753177, 11.771745], [4.747345, 1.622353, 11.228971], [3.206216, -0.436899, 10.548384], [4.781766, 4.420441, 9.715327], [3.171795, 2.361189, 9.034741], [4.755139, 0.230365, 8.491966], [3.285377, 5.118012, 7.689355], [4.666411, 2.971844, 6.675657], [3.074224, 0.725953, 6.478075], [5.952849, 5.197595, 5.259254], [9.256739, 3.603822, 15.80185], [7.698092, 1.450351, 16.31299], [9.217357, -0.58458, 17.067866], [7.667166, 4.325785, 17.814678], [9.252447, 2.198098, 18.488725], [7.678012, 0.106427, 19.184645], [9.246217, -1.994581, 19.902513], [7.670667, 5.978123, 0.361198], [9.253562, 3.877115, 1.079066], [7.676897, 1.785444, 1.774987], [9.242716, -0.342243, 2.449033], [7.641807, 4.568123, 3.195846], [9.273642, 2.533191, 3.950722], [7.681189, 0.37972, 4.461862], [7.528399, -1.214053, 15.004457], [7.800874, 3.257589, 13.785637], [6.241961, 1.011698, 13.588055], [8.012027, -1.13447, 12.574357], [6.330689, 3.753177, 11.771745], [7.898445, 1.622353, 11.228971], [6.357316, -0.436899, 10.548384], [7.932866, 4.420441, 9.715327], [6.322895, 2.361189, 9.034741], [7.906239, 0.230365, 8.491966], [6.436477, 5.118012, 7.689355], [7.817511, 2.971844, 6.675657], [6.225324, 0.725953, 6.478075], [9.103949, 5.197595, 5.259254]]}}, {"cell": "Σ5(210) tilt boundary with one Br", "site": "in place of one Mo, 0.3 Å from site 3, 12 neighbours at 2.56–3.47 Å and the next at 3.91", "energy_from_the_grain_eV": -2.413, "k_mesh": [4, 5, 2], "energy_eV": -415083.2994965573, "stress_GPa": [[1.206, -0.0119, 0.708], [-0.0119, 2.0184, 0.9376], [0.708, 0.9376, -1.3458]], "total_site_moment_bohr_magnetons": 0.0, "start_made_by": "relaxation in the learned potential PET-OMat", "start_angstrom": {"symbols": ["Mo", "Mo", "Mo", "Mo", "Mo", "Mo", "Mo", "Mo", "Mo", "Mo", "Mo", "Mo", "Mo", "Mo", "Mo", "Mo", "Mo", "Mo", "Mo", "Mo", "Mo", "Mo", "Mo", "Mo", "Mo", "Mo", "Mo", "Mo", "Mo", "Mo", "Mo", "Mo", "Mo", "Mo", "Mo", "Mo", "Mo", "Mo", "Mo", "Mo", "Mo", "Mo", "Mo", "Mo", "Mo", "Mo", "Mo", "Mo", "Mo", "Mo", "Mo", "Mo", "Mo", "Mo", "Mo", "Br", "Mo", "Mo", "Mo", "Mo", "Mo", "Mo", "Mo", "Mo", "Mo", "Mo", "Mo", "Mo", "Mo", "Mo", "Mo", "Mo", "Mo", "Mo", "Mo", "Mo", "Mo", "Mo", "Mo", "Mo", "Mo", "Mo", "Mo", "Mo"], "cell": [[9.4533, 0.0, 0.0], [0.0, 7.046074, 0.0], [0.0, -3.053299, 20.233088]], "positions": [[2.981862, 3.669353, 15.786838], [1.422878, 1.513261, 16.323556], [2.960149, -0.51309, 17.059754], [1.402782, 4.399177, 17.805536], [2.985424, 2.277166, 18.486056], [1.413353, 0.184833, 19.165019], [2.983656, -1.903561, 19.890432], [1.408657, 6.076785, 0.328412], [2.99338, 3.961524, 1.066588], [1.414181, 1.887855, 1.761189], [2.986316, -0.253849, 2.425931], [1.39422, 4.683531, 3.078073], [3.025327, 2.618542, 3.984083], [1.413032, 0.507603, 4.420005], [1.30589, -1.196962, 15.017416], [1.484052, 3.187968, 13.79241], [9.355554, 0.925676, 13.543568], [1.614353, -1.226311, 12.575052], [9.436789, 3.654632, 11.786058], [1.539837, 1.522569, 11.238573], [9.441238, -0.542436, 10.550546], [1.560325, 4.31171, 9.731778], [9.417218, 2.239215, 9.051938], [1.549767, 0.109225, 8.485924], [0.006875, 4.995382, 7.69462], [1.487861, 2.880918, 6.758728], [9.352961, 0.6135, 6.475343], [2.648466, 5.184211, 5.257143], [6.130517, 3.680825, 15.785014], [4.571891, 1.518447, 16.332796], [6.111609, -0.511311, 17.059661], [4.554185, 4.401223, 17.804189], [6.137553, 2.283853, 18.487877], [4.567117, 0.189749, 19.178863], [6.133976, -1.90501, 19.900788], [4.55448, 6.070558, 0.347341], [6.139688, 3.976275, 1.071067], [4.561213, 1.901095, 1.77096], [6.13473, -0.226704, 2.393483], [4.56329, 4.690043, 3.20324], [6.155388, 2.560655, 3.915192], [4.553371, 0.444622, 4.40837], [4.457218, -1.189823, 14.994019], [4.63079, 3.198198, 13.799096], [3.071154, 0.926049, 13.544501], [4.77089, -1.233816, 12.54998], [3.121161, 3.654863, 11.787195], [4.693298, 1.519523, 11.255979], [3.137753, -0.541942, 10.552356], [4.717236, 4.316453, 9.733898], [3.11653, 2.240323, 9.053721], [4.698831, 0.120616, 8.498628], [3.193393, 4.998274, 7.701834], [4.611868, 2.831446, 6.785171], [3.077331, 0.621005, 6.475964], [6.057706, 5.264224, 5.300291], [9.279552, 3.66771, 15.787816], [7.725477, 1.517626, 16.331967], [9.263521, -0.512942, 17.061196], [7.704091, 4.400687, 17.804715], [9.289933, 2.276737, 18.486688], [7.711529, 0.189575, 19.178177], [9.284556, -1.903175, 19.890214], [7.715307, 6.070636, 0.346398], [9.287114, 3.961644, 1.067545], [7.719767, 1.901139, 1.768923], [9.283614, -0.25261, 2.4241], [7.673321, 4.690693, 3.197139], [9.2866, 2.616043, 3.986664], [7.72743, 0.452502, 4.407853], [7.613342, -1.191094, 14.996809], [7.792184, 3.198669, 13.798768], [6.211153, 0.939326, 14.027023], [7.912757, -1.232429, 12.55032], [6.279509, 3.639779, 11.793413], [7.842026, 1.519048, 11.254196], [6.289546, -0.542528, 10.559066], [7.855416, 4.315713, 9.732216], [6.266879, 2.238276, 9.071277], [7.853384, 0.117437, 8.496942], [6.321429, 5.02579, 7.797674], [7.821688, 2.828374, 6.786401], [6.214014, 0.687461, 6.476542], [9.445434, 5.186239, 5.246007]]}, "relaxed_by_dft_angstrom": {"symbols": ["Mo", "Mo", "Mo", "Mo", "Mo", "Mo", "Mo", "Mo", "Mo", "Mo", "Mo", "Mo", "Mo", "Mo", "Mo", "Mo", "Mo", "Mo", "Mo", "Mo", "Mo", "Mo", "Mo", "Mo", "Mo", "Mo", "Mo", "Mo", "Mo", "Mo", "Mo", "Mo", "Mo", "Mo", "Mo", "Mo", "Mo", "Mo", "Mo", "Mo", "Mo", "Mo", "Mo", "Mo", "Mo", "Mo", "Mo", "Mo", "Mo", "Mo", "Mo", "Mo", "Mo", "Mo", "Mo", "Br", "Mo", "Mo", "Mo", "Mo", "Mo", "Mo", "Mo", "Mo", "Mo", "Mo", "Mo", "Mo", "Mo", "Mo", "Mo", "Mo", "Mo", "Mo", "Mo", "Mo", "Mo", "Mo", "Mo", "Mo", "Mo", "Mo", "Mo", "Mo"], "cell": [[9.4533, 0.0, 0.0], [0.0, 7.046074, 0.0], [0.0, -3.053299, 20.233088]], "positions": [[2.945952, 3.695909, 15.775126], [1.387346, 1.5421, 16.326461], [2.932504, -0.492809, 17.05016], [1.373529, 4.410746, 17.797839], [2.960982, 2.287393, 18.482543], [1.393693, 0.197676, 19.164508], [2.966198, -1.895853, 19.878798], [1.394273, 6.089597, 0.329398], [2.9827, 3.962747, 1.074391], [1.408441, 1.885365, 1.758415], [2.983803, -0.258818, 2.420113], [1.413095, 4.676723, 3.089725], [3.027262, 2.613713, 3.982626], [1.434048, 0.501306, 4.417464], [1.249571, -1.17989, 15.025168], [1.462222, 3.158831, 13.779442], [9.359249, 0.906765, 13.567886], [1.693043, -1.257786, 12.595079], [9.452064, 3.634433, 11.774415], [1.554469, 1.484345, 11.244633], [9.478412, -0.563028, 10.551557], [1.573807, 4.289694, 9.751072], [9.440423, 2.21743, 9.046974], [1.555918, 0.087042, 8.48471], [0.016253, 4.983668, 7.693179], [1.516968, 2.905811, 6.763763], [9.368857, 0.62539, 6.475311], [2.669753, 5.218063, 5.279876], [6.099153, 3.718566, 15.766776], [4.538816, 1.551338, 16.327593], [6.081247, -0.488455, 17.05308], [4.521457, 4.409267, 17.796097], [6.108653, 2.301978, 18.4769], [4.545902, 0.19867, 19.179633], [6.117311, -1.89719, 19.885079], [4.537926, 6.079167, 0.345905], [6.124263, 3.97688, 1.059616], [4.555014, 1.899285, 1.769642], [6.141434, -0.235525, 2.379866], [4.566847, 4.672482, 3.204815], [6.154107, 2.547387, 3.883371], [4.568833, 0.432414, 4.420764], [4.398192, -1.179459, 15.008938], [4.609082, 3.184233, 13.78971], [3.073135, 0.914793, 13.585684], [4.855576, -1.261404, 12.587771], [3.141425, 3.626792, 11.77687], [4.706552, 1.484861, 11.260271], [3.166598, -0.561183, 10.570814], [4.734045, 4.297595, 9.740223], [3.136572, 2.219697, 9.061185], [4.696273, 0.087447, 8.496317], [3.142851, 4.990123, 7.750179], [4.646533, 2.865716, 6.81511], [3.104297, 0.669108, 6.47845], [6.13834, 5.391874, 5.266664], [9.246493, 3.698026, 15.772136], [7.685711, 1.549112, 16.331235], [9.22988, -0.487917, 17.054271], [7.675453, 4.411288, 17.8], [9.263338, 2.289374, 18.483139], [7.688441, 0.200701, 19.17445], [9.272351, -1.893127, 19.875197], [7.701262, 6.081388, 0.336421], [9.272837, 3.965954, 1.074368], [7.707617, 1.898474, 1.756459], [9.297078, -0.250128, 2.406255], [7.690916, 4.676675, 3.164818], [9.293708, 2.599222, 3.986793], [7.771639, 0.464336, 4.411778], [7.57412, -1.187253, 15.02328], [7.772511, 3.150527, 13.791086], [6.202414, 0.924525, 14.042902], [7.987179, -1.254291, 12.563145], [6.301171, 3.60505, 11.787831], [7.862911, 1.480655, 11.249626], [6.324468, -0.576385, 10.572135], [7.871177, 4.287863, 9.732841], [6.2859, 2.218551, 9.076681], [7.847541, 0.070145, 8.489191], [6.281929, 5.015863, 7.790234], [7.863012, 2.840778, 6.809521], [6.231916, 0.778292, 6.482203], [9.472897, 5.193749, 5.202138]]}}, {"cell": "Σ5(210) tilt boundary with one Br", "site": "in place of one Mo, 0.3 Å from site 4, 6 neighbours at 2.53–2.85 Å and the next at 3.19", "energy_from_the_grain_eV": -2.366, "k_mesh": [4, 5, 2], "energy_eV": -415083.2398840168, "stress_GPa": [[1.1298, -0.0526, 0.4852], [-0.0526, 2.0605, -1.1852], [0.4852, -1.1852, -1.6544]], "total_site_moment_bohr_magnetons": 0.0, "start_made_by": "relaxation in the learned potential PET-OMat", "start_angstrom": {"symbols": ["Mo", "Mo", "Mo", "Mo", "Mo", "Mo", "Mo", "Mo", "Mo", "Mo", "Mo", "Mo", "Mo", "Mo", "Mo", "Mo", "Mo", "Mo", "Mo", "Mo", "Mo", "Mo", "Mo", "Mo", "Br", "Mo", "Mo", "Mo", "Mo", "Mo", "Mo", "Mo", "Mo", "Mo", "Mo", "Mo", "Mo", "Mo", "Mo", "Mo", "Mo", "Mo", "Mo", "Mo", "Mo", "Mo", "Mo", "Mo", "Mo", "Mo", "Mo", "Mo", "Mo", "Mo", "Mo", "Mo", "Mo", "Mo", "Mo", "Mo", "Mo", "Mo", "Mo", "Mo", "Mo", "Mo", "Mo", "Mo", "Mo", "Mo", "Mo", "Mo", "Mo", "Mo", "Mo", "Mo", "Mo", "Mo", "Mo", "Mo", "Mo", "Mo", "Mo", "Mo"], "cell": [[9.4533, 0.0, 0.0], [0.0, 7.046074, 0.0], [0.0, -3.053299, 20.233088]], "positions": [[2.991592, 3.572844, 15.831002], [1.43403, 1.415533, 16.310712], [2.975509, -0.641269, 17.102803], [1.414649, 4.267771, 17.837667], [2.997225, 2.132554, 18.495163], [1.423472, 0.038919, 19.195807], [2.994824, -2.075344, 19.920699], [1.419322, 5.893151, 0.370323], [3.002003, 3.791498, 1.082757], [1.423402, 1.69021, 1.777329], [2.992302, -0.436453, 2.460136], [1.398038, 4.473941, 3.203073], [3.010661, 2.421685, 3.941514], [1.413835, 0.266168, 4.479656], [1.33377, -1.19595, 15.03455], [1.475077, 3.355721, 13.802818], [9.36039, 1.094919, 13.562945], [1.593687, -1.019717, 12.612218], [9.414082, 3.885858, 11.797411], [1.528826, 1.760156, 11.247115], [9.420615, -0.285214, 10.628389], [1.52246, 4.559464, 9.724974], [9.402858, 2.433174, 9.079893], [1.550982, 0.358198, 8.559367], [0.005618, 5.261629, 7.667786], [1.526424, 2.936951, 6.209496], [9.358094, 0.7895, 6.486499], [2.891187, 5.12236, 5.283391], [6.140004, 3.572844, 15.831002], [4.584474, 1.415101, 16.310263], [6.127325, -0.641269, 17.102803], [4.565925, 4.269226, 17.836504], [6.147729, 2.132554, 18.495163], [4.573268, 0.041282, 19.200158], [6.142012, -2.075344, 19.920699], [4.568418, 5.89234, 0.3731], [6.144533, 3.791498, 1.082757], [4.572477, 1.69064, 1.781609], [6.139549, -0.436453, 2.460136], [4.551417, 4.469203, 3.214571], [6.158287, 2.421685, 3.941514], [4.565798, 0.26879, 4.491985], [4.490074, -1.191621, 15.028575], [4.631444, 3.354547, 13.812787], [3.057503, 1.103942, 13.588156], [4.732268, -1.024966, 12.600442], [3.106406, 3.86143, 11.784895], [4.676208, 1.7405, 11.249627], [3.118531, -0.321257, 10.58106], [4.693965, 4.536538, 9.784826], [3.084208, 2.471821, 9.020788], [4.687432, 0.370196, 8.536787], [3.298953, 5.207935, 7.750646], [4.63374, 3.01165, 6.761941], [3.046475, 0.720676, 6.486296], [6.088961, 5.12236, 5.283391], [9.292448, 3.569959, 15.836541], [7.734919, 1.415533, 16.310712], [9.278067, -0.640383, 17.105291], [7.717202, 4.267771, 17.837667], [9.299127, 2.130241, 18.49632], [7.723065, 0.038919, 19.195807], [9.295068, -2.076167, 19.911052], [7.717514, 5.893151, 0.370323], [9.299918, 3.790355, 1.078851], [7.721552, 1.69021, 1.777329], [9.292575, -0.438615, 2.447156], [7.704797, 4.473941, 3.203073], [9.311124, 2.411012, 3.907874], [7.717761, 0.266168, 4.479656], [7.646378, -1.19595, 15.03455], [7.787811, 3.355721, 13.802818], [6.209978, 1.103942, 13.588156], [7.870849, -1.019717, 12.612218], [6.268458, 3.86143, 11.784895], [7.823591, 1.760156, 11.247115], [6.269399, -0.321257, 10.58106], [7.865471, 4.559464, 9.724974], [6.268209, 2.471821, 9.020788], [7.823882, 0.358198, 8.559367], [6.165583, 5.207935, 7.750646], [7.741056, 2.936951, 6.209496], [6.216413, 0.720676, 6.486296], [9.216724, 5.138884, 5.179777]]}, "relaxed_by_dft_angstrom": {"symbols": ["Mo", "Mo", "Mo", "Mo", "Mo", "Mo", "Mo", "Mo", "Mo", "Mo", "Mo", "Mo", "Mo", "Mo", "Mo", "Mo", "Mo", "Mo", "Mo", "Mo", "Mo", "Mo", "Mo", "Mo", "Br", "Mo", "Mo", "Mo", "Mo", "Mo", "Mo", "Mo", "Mo", "Mo", "Mo", "Mo", "Mo", "Mo", "Mo", "Mo", "Mo", "Mo", "Mo", "Mo", "Mo", "Mo", "Mo", "Mo", "Mo", "Mo", "Mo", "Mo", "Mo", "Mo", "Mo", "Mo", "Mo", "Mo", "Mo", "Mo", "Mo", "Mo", "Mo", "Mo", "Mo", "Mo", "Mo", "Mo", "Mo", "Mo", "Mo", "Mo", "Mo", "Mo", "Mo", "Mo", "Mo", "Mo", "Mo", "Mo", "Mo", "Mo", "Mo", "Mo"], "cell": [[9.4533, 0.0, 0.0], [0.0, 7.046074, 0.0], [0.0, -3.053299, 20.233088]], "positions": [[2.972496, 3.528929, 15.849756], [1.41881, 1.365553, 16.298486], [2.914559, -0.699322, 17.113356], [1.381095, 4.214337, 17.851733], [2.9678, 2.069264, 18.496451], [1.396176, -0.022526, 19.192257], [2.963621, -2.146654, 19.91746], [1.393591, 5.820302, 0.376602], [2.969402, 3.711966, 1.082809], [1.399717, 1.607003, 1.782165], [2.979205, -0.51455, 2.457858], [1.394283, 4.385998, 3.208486], [2.981407, 2.308219, 3.913739], [1.424412, 0.158161, 4.508604], [1.210904, -1.207783, 15.017882], [1.510961, 3.406926, 13.82287], [9.391952, 1.17391, 13.558843], [1.662959, -0.916962, 12.599103], [9.461511, 3.999462, 11.816935], [1.573347, 1.886479, 11.245814], [9.469936, -0.18907, 10.641683], [1.590653, 4.681802, 9.725911], [9.44089, 2.554065, 9.08801], [1.568167, 0.475773, 8.576886], [0.006917, 5.42402, 7.693412], [1.480596, 2.928644, 6.181004], [9.35013, 0.828585, 6.50286], [2.973355, 5.046486, 5.231645], [6.122834, 3.523748, 15.853202], [4.568763, 1.369976, 16.297822], [6.070727, -0.702292, 17.129088], [4.530111, 4.213864, 17.853315], [6.120524, 2.068371, 18.501315], [4.54496, -0.022719, 19.197621], [6.113085, -2.149498, 19.923533], [4.545081, 5.820441, 0.374656], [6.117261, 3.709069, 1.092145], [4.552459, 1.600484, 1.783169], [6.126739, -0.520043, 2.470349], [4.552516, 4.379924, 3.201589], [6.138243, 2.30187, 3.936641], [4.565765, 0.159939, 4.516341], [4.390258, -1.188261, 15.036093], [4.654688, 3.426058, 13.842821], [3.091611, 1.17403, 13.561815], [4.797829, -0.909657, 12.625899], [3.142552, 3.975088, 11.797926], [4.717747, 1.870152, 11.266366], [3.174021, -0.212236, 10.589003], [4.736204, 4.683465, 9.840111], [3.106926, 2.635737, 8.987802], [4.709731, 0.556785, 8.580465], [3.48799, 5.311041, 7.677788], [4.607699, 2.961308, 6.218483], [3.024787, 0.746189, 6.508723], [6.09203, 5.047061, 5.288296], [9.275384, 3.522153, 15.860058], [7.721281, 1.370185, 16.300487], [9.219205, -0.6997, 17.117409], [7.683863, 4.213377, 17.855861], [9.270536, 2.068321, 18.500724], [7.69668, -0.022801, 19.197485], [9.264856, -2.147681, 19.914047], [7.694681, 5.819884, 0.378667], [9.270003, 3.7118, 1.083155], [7.701276, 1.601579, 1.78457], [9.279718, -0.519536, 2.450963], [7.708642, 4.38068, 3.206013], [9.286888, 2.307784, 3.909253], [7.726283, 0.138531, 4.51191], [7.51581, -1.197037, 15.037918], [7.822799, 3.419184, 13.830967], [6.241772, 1.186345, 13.577696], [7.946382, -0.904729, 12.62561], [6.31384, 3.977442, 11.809044], [7.874195, 1.891216, 11.265372], [6.312053, -0.201714, 10.61723], [7.912562, 4.686757, 9.773412], [6.299115, 2.61783, 9.001379], [7.815518, 0.520806, 8.595822], [6.160961, 5.27363, 7.779221], [7.714819, 2.909593, 6.161687], [6.211784, 0.677431, 6.5159], [9.288357, 5.06421, 5.190927]]}}], "run_times": ["r²SCAN equation of state in the DFT code (1 atoms): 13 s on 16 vCPUs (Intel Xeon).", "vibrations with the learned potential PET-OMat (128 atoms): 84 s on 16 vCPUs (AMD EPYC).", "search for sites, and vibrations, with the learned potential PET-OMat, 4 runs (84 to 128 atoms): 102 to 322 s each on 16 vCPUs (AMD EPYC).", "r²SCAN relaxation, 9 runs (84 to 128 atoms): 46 to 1,918 s each on 16 vCPUs (AMD EPYC, Intel Xeon).", "search for the boundary's structure with the learned potential PET-OMat, 3 runs (84 to 108 atoms): 34 to 50 s each on 16 vCPUs (AMD EPYC).", "r²SCAN relaxation, 4 runs (96 atoms): 144 to 551 s each on 60 vCPUs (AMD EPYC)."]}